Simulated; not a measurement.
{"series": "The resistance that Mg adds to conductors' grain boundaries", "what_changes": "the conductor and its boundary, and with them the coverage, which is the calculated one nearest 3 guests per nm²", "about": "These values are gathered from the members' own records, and the series may have further members that aren't given here. A pair of members is compared in the methods that have both. The methods disagree on it if two put it in opposite orders, each by more than any stated margin, and it's otherwise too close to tell if one is within that margin. Signs are counted likewise. A percentage is null where the mean size is within the margin. Agreement between methods doesn't show that they're right.", "quantities": [{"quantity": "the added specific resistance, in fΩ m²", "methods_and_checks": [{"for": ["Mg at the Σ11 (113)[1-10] symmetric tilt boundary of Cu (fcc), 3.14 per nm²", "Mg at the Σ11 (332)[1-10] symmetric tilt boundary of Cu (fcc), 3.34 per nm²", "Mg at the Σ13 (320)[001] symmetric tilt boundary of Cu (fcc), 4.34 per nm²", "Mg at the Σ13 (431)[-111] symmetric tilt boundary of Cu (fcc), 3.07 per nm²", "Mg at the Σ13 (510)[001] symmetric tilt boundary of Cu (fcc), 3.07 per nm²", "Mg at the Σ17 (410)[001] symmetric tilt boundary of Cu (fcc), 3.79 per nm²", "Mg at the Σ19 (331)[1-10] symmetric tilt boundary of Cu (fcc), 3.59 per nm²", "Mg at the Σ27 (115)[1-10] symmetric tilt boundary of Cu (fcc), 3.01 per nm²", "Mg at the Σ3 (111)[1-10] symmetric tilt boundary of Cu (fcc), 3.01 per nm²", "Mg at the Σ3 (112)[1-10] symmetric tilt boundary of Cu (fcc), 3.19 per nm²", "Mg at the Σ5 (001) twist boundary of Cu (fcc), 3.13 per nm²", "Mg at the Σ5 (210)[001] symmetric tilt boundary of Cu (fcc), 3.5 per nm²", "Mg at the Σ5 (310)[001] symmetric tilt boundary of Cu (fcc), 2.47 per nm²", "Mg at the Σ7 (111) twist boundary of Cu (fcc), 2.58 per nm²", "Mg at the Σ7 (321)[-111] symmetric tilt boundary of Cu (fcc), 4.18 per nm²", "Mg at the Σ9 (114)[1-10] symmetric tilt boundary of Cu (fcc), 3.69 per nm²", "Mg at the Σ9 (221)[1-10] symmetric tilt boundary of Cu (fcc), 2.61 per nm²", "Mg at the (10-11)[1-210] symmetric tilt boundary of Ru (hcp), 2.53 per nm²", "Mg at the (10-12)[1-210] symmetric tilt boundary of Ru (hcp), 2.92 per nm²", "Mg at the (10-13)[1-210] symmetric tilt boundary of Ru (hcp), 2.25 per nm²", "Mg at the (11-21)[1-100] symmetric tilt boundary of Ru (hcp), 2.39 per nm²", "Mg at the (11-22)[1-100] symmetric tilt boundary of Ru (hcp), 4.23 per nm²", "Mg at the (11-23)[1-100] symmetric tilt boundary of Ru (hcp), 3.63 per nm²", "Mg at the (11-24)[1-100] symmetric tilt boundary of Ru (hcp), 3.1 per nm²", "Mg at the (20-21)[1-210] symmetric tilt boundary of Ru (hcp), 4.18 per nm²", "Mg at the (21-31) twin boundary of Ru (hcp), 3.21 per nm²", "Mg at the Σ11 (113)[1-10] symmetric tilt boundary of Al (fcc), 2.52 per nm²", "Mg at the Σ11 (113)[1-10] symmetric tilt boundary of Mo (bcc), 3.04 per nm²", "Mg at the Σ11 (113)[1-10] symmetric tilt boundary of Rh (fcc), 2.78 per nm²", "Mg at the Σ11 (332)[1-10] symmetric tilt boundary of Al (fcc), 2.67 per nm²", "Mg at the Σ11 (332)[1-10] symmetric tilt boundary of Mo (bcc), 4.3 per nm²", "Mg at the Σ13 (431)[-111] symmetric tilt boundary of Mo (bcc), 3.95 per nm²", "Mg at the Σ13 (510)[001] symmetric tilt boundary of Al (fcc), 2.46 per nm²", "Mg at the Σ13 (510)[001] symmetric tilt boundary of Mo (bcc), 3.95 per nm²", "Mg at the Σ17 (530)[001] symmetric tilt boundary of Mo (bcc), 3.46 per nm²", "Mg at the Σ19 (116)[1-10] symmetric tilt boundary of Mo (bcc), 3.27 per nm²", "Mg at the Σ19 (331)[1-10] symmetric tilt boundary of Al (fcc), 2.88 per nm²", "Mg at the Σ3 (110) twist boundary of Mo (bcc), 2.37 per nm²", "Mg at the Σ3 (111)[1-10] symmetric tilt boundary of Al (fcc), 2.89 per nm²", "Mg at the Σ3 (111)[1-10] symmetric tilt boundary of Mo (bcc), 2.91 per nm²", "Mg at the Σ3 (111)[1-10] symmetric tilt boundary of Rh (fcc), 3.2 per nm²", "Mg at the Σ3 (112)[1-10] symmetric tilt boundary of Al (fcc), 2.56 per nm²", "Mg at the Σ3 (112)[1-10] symmetric tilt boundary of Mo (bcc), 2.74 per nm²", "Mg at the Σ3 (112)[1-10] symmetric tilt boundary of Rh (fcc), 2.83 per nm²", "Mg at the Σ5 (001) twist boundary of Mo (bcc), 2.01 per nm²", "Mg at the Σ5 (001) twist boundary of Rh (fcc), 2.77 per nm²", "Mg at the Σ5 (210)[001] symmetric tilt boundary of Al (fcc), 2.8 per nm²", "Mg at the Σ5 (210)[001] symmetric tilt boundary of Mo (bcc), 1.13 per nm²", "Mg at the Σ5 (210)[001] symmetric tilt boundary of Rh (fcc), 3.1 per nm²", "Mg at the Σ5 (310)[001] symmetric tilt boundary of Al (fcc), 3.96 per nm²", "Mg at the Σ5 (310)[001] symmetric tilt boundary of Mo (bcc), 3.19 per nm²", "Mg at the Σ5 (310)[001] symmetric tilt boundary of Rh (fcc), 4.38 per nm²", "Mg at the Σ7 (0001) twist boundary of Ru (hcp), 2.26 per nm²", "Mg at the Σ7 (21-30)[0001] symmetric tilt boundary of Ru (hcp), 3.28 per nm²", "Mg at the Σ7 (321)[-111] symmetric tilt boundary of Mo (bcc), 2.69 per nm²", "Mg at the Σ7 (321)[-111] symmetric tilt boundary of Rh (fcc), 3.7 per nm²", "Mg at the Σ9 (114)[1-10] symmetric tilt boundary of Mo (bcc), 2.37 per nm²", "Mg at the Σ9 (114)[1-10] symmetric tilt boundary of Rh (fcc), 3.26 per nm²", "Mg at the Σ9 (221)[1-10] symmetric tilt boundary of Mo (bcc), 3.36 per nm²", "Mg at the Σ9 (221)[1-10] symmetric tilt boundary of Rh (fcc), 2.31 per nm²", "Mg in place of Al at the (101)[010] symmetric tilt boundary of CuAl2 (θ phase), 4.34 per nm²", "Mg in place of Al at the (112)[1-10] symmetric tilt boundary of CuAl2 (θ phase), 1.21 per nm²", "Mg in place of Al at the (211) twin boundary of CuAl2 (θ phase), 2.71 per nm²", "Mg in place of Al at the Σ11 (113)[1-10] symmetric tilt boundary of Al3Sc (L12), 1.81 per nm²", "Mg in place of Al at the Σ3 (111)[1-10] symmetric tilt boundary of NiAl (CsCl type), 3.52 per nm²", "Mg in place of Al at the Σ3 (111)[1-10] symmetric tilt boundary of RuAl (CsCl type), 3.24 per nm²", "Mg in place of Al at the Σ3 (112)[1-10] symmetric tilt boundary of NiAl (CsCl type), 2.49 per nm²", "Mg in place of Al at the Σ3 (112)[1-10] symmetric tilt boundary of RuAl (CsCl type), 2.29 per nm²", "Mg in place of Al at the Σ5 (210)[001] symmetric tilt boundary of Al3Sc (L12), 2.68 per nm²", "Mg in place of Al at the Σ5 (310)[001] symmetric tilt boundary of Al3Sc (L12), 1.89 per nm²", "Mg in place of Al at the Σ5 (310)[001] symmetric tilt boundary of CuAl2 (θ phase), 2.2 per nm²", "Mg in place of Al at the Σ5 (310)[001] symmetric tilt boundary of NiAl (CsCl type), 3.86 per nm²", "Mg in place of Al at the Σ5 (310)[001] symmetric tilt boundary of RuAl (CsCl type), 3.55 per nm²", "Mg in place of Co at the Σ11 (113)[1-10] symmetric tilt boundary of CoSi2 (fluorite), 2.13 per nm²", "Mg in place of Cu at the (101)[010] symmetric tilt boundary of CuAl2 (θ phase), 4.34 per nm²", "Mg in place of Cu at the (112)[1-10] symmetric tilt boundary of CuAl2 (θ phase), 1.21 per nm²", "Mg in place of Cu at the (211) twin boundary of CuAl2 (θ phase), 2.71 per nm²", "Mg in place of Cu at the Σ5 (310)[001] symmetric tilt boundary of CuAl2 (θ phase), 2.2 per nm²", "Mg in place of Mo at the (112)[1-10] symmetric tilt boundary of MoSi2 (C11b), 2.44 per nm²", "Mg in place of Ni at the (011) twin boundary of NiSi (MnP type), 3.01 per nm²", "Mg in place of Ni at the (110) twin boundary of NiSi (MnP type), 2.94 per nm²", "Mg in place of Ni at the Σ3 (111)[1-10] symmetric tilt boundary of NiAl (CsCl type), 3.52 per nm²", "Mg in place of Ni at the Σ3 (112)[1-10] symmetric tilt boundary of NiAl (CsCl type), 2.49 per nm²", "Mg in place of Ni at the Σ5 (310)[001] symmetric tilt boundary of NiAl (CsCl type), 3.86 per nm²", "Mg in place of Ni at the Σ9 (221)[1-10] symmetric tilt boundary of NiAl (CsCl type), 4.06 per nm²", "Mg in place of Ru at the Σ3 (111)[1-10] symmetric tilt boundary of RuAl (CsCl type), 3.24 per nm²", "Mg in place of Ru at the Σ3 (112)[1-10] symmetric tilt boundary of RuAl (CsCl type), 2.29 per nm²", "Mg in place of Ru at the Σ5 (310)[001] symmetric tilt boundary of RuAl (CsCl type), 3.55 per nm²", "Mg in place of Sc at the Σ11 (113)[1-10] symmetric tilt boundary of Al3Sc (L12), 1.81 per nm²", "Mg in place of Sc at the Σ5 (210)[001] symmetric tilt boundary of Al3Sc (L12), 2.68 per nm²", "Mg in place of Sc at the Σ5 (310)[001] symmetric tilt boundary of Al3Sc (L12), 1.89 per nm²", "Mg in place of Si at the (011) twin boundary of NiSi (MnP type), 3.01 per nm²", "Mg in place of Si at the (011) twin boundary of TiSi2 (C54), 3.53 per nm²", "Mg in place of Si at the (110) twin boundary of NiSi (MnP type), 2.94 per nm²", "Mg in place of Si at the (112)[1-10] symmetric tilt boundary of MoSi2 (C11b), 1.22 per nm²", "Mg in place of Si at the (113) twin boundary of TiSi2 (C54), 2.79 per nm²", "Mg in place of Si at the (131) twin boundary of TiSi2 (C54), 2.74 per nm²", "Mg in place of Si at the Σ11 (113)[1-10] symmetric tilt boundary of CoSi2 (fluorite), 2.13 per nm²", "Mg in place of Ti at the (011) twin boundary of TiSi2 (C54), 3.53 per nm²", "Mg in place of Ti at the (113) twin boundary of TiSi2 (C54), 2.79 per nm²", "Mg in place of Ti at the (131) twin boundary of TiSi2 (C54), 2.74 per nm²"], "about": "Landauer transmission from plane-wave DFT, in r²SCAN, PBEsol and LAK (the meta-GGA of Lebeda, Aschebrock and Kümmel), across one flat, ordered boundary that r²SCAN relaxed from potentials' proposals. The resistance leaves out the perfect crystals' ballistic one. We found no usable measurement of what a known amount of an impurity adds to a boundary's resistance. On elemental metals' clean boundaries this method missed its lab check, as in earlier studies, since real polycrystals resisted up to several times as much. The guests are an ordered array, relaxed from the lowest site that a dilute search found."}, {"for": ["Mg at the Σ11 (113)[1-10] symmetric tilt boundary of Ir (fcc), 2.72 per nm²", "Mg at the Σ3 (111)[1-10] symmetric tilt boundary of Ir (fcc), 3.12 per nm²", "Mg at the Σ3 (111)[1-10] symmetric tilt boundary of W (bcc), 2.87 per nm²", "Mg at the Σ3 (112)[1-10] symmetric tilt boundary of Ir (fcc), 2.76 per nm²", "Mg at the Σ3 (112)[1-10] symmetric tilt boundary of W (bcc), 2.71 per nm²", "Mg at the Σ5 (001) twist boundary of Ir (fcc), 2.71 per nm²", "Mg at the Σ5 (210)[001] symmetric tilt boundary of Ir (fcc), 3.03 per nm²", "Mg at the Σ5 (210)[001] symmetric tilt boundary of W (bcc), 1.11 per nm²", "Mg at the Σ5 (310)[001] symmetric tilt boundary of Ir (fcc), 4.28 per nm²", "Mg at the Σ5 (310)[001] symmetric tilt boundary of W (bcc), 3.15 per nm²", "Mg at the Σ7 (321)[-111] symmetric tilt boundary of Ir (fcc), 3.62 per nm²", "Mg at the Σ9 (114)[1-10] symmetric tilt boundary of Ir (fcc), 3.19 per nm²", "Mg at the Σ9 (114)[1-10] symmetric tilt boundary of W (bcc), 2.35 per nm²", "Mg at the Σ9 (221)[1-10] symmetric tilt boundary of Ir (fcc), 2.25 per nm²"], "about": "Landauer transmission from plane-wave DFT, in r²SCAN, PBEsol, LAK (the meta-GGA of Lebeda, Aschebrock and Kümmel) and PBEsol+SOC (with spin–orbit coupling), across one flat, ordered boundary that r²SCAN relaxed from potentials' proposals. The resistance leaves out the perfect crystals' ballistic one. We found no usable measurement of what a known amount of an impurity adds to a boundary's resistance. On elemental metals' clean boundaries this method missed its lab check, as in earlier studies, since real polycrystals resisted up to several times as much. The guests are an ordered array, relaxed from the lowest site that a dilute search found."}], "members": [{"member": "Mg at the Σ11 (113)[1-10] symmetric tilt boundary of Cu (fcc), 3.14 per nm²", "note": "The clean boundary has 0.065 fΩ m² in r²SCAN. In r²SCAN and PBEsol and LAK this cell or the clean one lacks the second, refined self-consistent run, so their difference is less sure.", "r²SCAN": 0.0293, "PBEsol": 0.0284, "LAK": 0.0274}, {"member": "Mg at the Σ11 (332)[1-10] symmetric tilt boundary of Cu (fcc), 3.34 per nm²", "note": "The clean boundary has 0.183 fΩ m² in r²SCAN. In r²SCAN and PBEsol and LAK this cell or the clean one lacks the second, refined self-consistent run, so their difference is less sure.", "r²SCAN": -0.002, "PBEsol": -0.005, "LAK": -0.001}, {"member": "Mg at the Σ13 (320)[001] symmetric tilt boundary of Cu (fcc), 4.34 per nm²", "note": "The clean boundary has 0.117 fΩ m² in r²SCAN. In r²SCAN and PBEsol and LAK this cell or the clean one lacks the second, refined self-consistent run, so their difference is less sure.", "r²SCAN": 0.044, "PBEsol": 0.045, "LAK": 0.038}, {"member": "Mg at the Σ13 (431)[-111] symmetric tilt boundary of Cu (fcc), 3.07 per nm²", "note": "The clean boundary has 0.141 fΩ m² in r²SCAN. In r²SCAN and PBEsol and LAK this cell or the clean one lacks the second, refined self-consistent run, so their difference is less sure.", "r²SCAN": 0.001, "PBEsol": 0.001, "LAK": -0.001}, {"member": "Mg at the Σ13 (510)[001] symmetric tilt boundary of Cu (fcc), 3.07 per nm²", "note": "The clean boundary has 0.112 fΩ m² in r²SCAN. In r²SCAN and PBEsol and LAK this cell or the clean one lacks the second, refined self-consistent run, so their difference is less sure.", "r²SCAN": 0.015, "PBEsol": 0.013, "LAK": 0.014}, {"member": "Mg at the Σ17 (410)[001] symmetric tilt boundary of Cu (fcc), 3.79 per nm²", "note": "The clean boundary has 0.129 fΩ m² in r²SCAN. In r²SCAN and PBEsol and LAK this cell or the clean one lacks the second, refined self-consistent run, so their difference is less sure.", "r²SCAN": 0.009, "PBEsol": 0.008, "LAK": 0.007}, {"member": "Mg at the Σ19 (331)[1-10] symmetric tilt boundary of Cu (fcc), 3.59 per nm²", "note": "The clean boundary has 0.255 fΩ m² in r²SCAN. In r²SCAN and PBEsol and LAK this cell or the clean one lacks the second, refined self-consistent run, so their difference is less sure.", "r²SCAN": -0.021, "PBEsol": -0.022, "LAK": -0.02}, {"member": "Mg at the Σ27 (115)[1-10] symmetric tilt boundary of Cu (fcc), 3.01 per nm²", "note": "The clean boundary has 0.121 fΩ m² in r²SCAN. The bicrystal in which it was searched was distorted even in its grains' middles, so thicker grains may have another form. In r²SCAN and PBEsol and LAK this cell or the clean one lacks the second, refined self-consistent run, so their difference is less sure.", "r²SCAN": 0.024, "PBEsol": 0.021, "LAK": 0.028}, {"member": "Mg at the Σ3 (111)[1-10] symmetric tilt boundary of Cu (fcc), 3.01 per nm²", "note": "The clean boundary has 0.0251 fΩ m² in r²SCAN. In r²SCAN the guest hardly binds to this boundary, if at all, so it wouldn't gather there. Its site lies 0.0 Å from the plane. In r²SCAN and PBEsol and LAK this cell or the clean one lacks the second, refined self-consistent run, so their difference is less sure.", "r²SCAN": 0.017, "PBEsol": 0.0159, "LAK": 0.0159}, {"member": "Mg at the Σ3 (112)[1-10] symmetric tilt boundary of Cu (fcc), 3.19 per nm²", "note": "The clean boundary has 0.105 fΩ m² in r²SCAN. In r²SCAN and PBEsol and LAK this cell or the clean one lacks the second, refined self-consistent run, so their difference is less sure.", "r²SCAN": 0.047, "PBEsol": 0.045, "LAK": 0.046}, {"member": "Mg at the Σ5 (001) twist boundary of Cu (fcc), 3.13 per nm²", "note": "The clean boundary has 0.158 fΩ m² in r²SCAN. In r²SCAN and PBEsol and LAK this cell or the clean one lacks the second, refined self-consistent run, so their difference is less sure.", "r²SCAN": 0.026, "PBEsol": 0.025, "LAK": 0.026}, {"member": "Mg at the Σ5 (210)[001] symmetric tilt boundary of Cu (fcc), 3.5 per nm²", "note": "The clean boundary has 0.141 fΩ m² in r²SCAN. In r²SCAN and PBEsol and LAK this cell or the clean one lacks the second, refined self-consistent run, so their difference is less sure.", "r²SCAN": 0.043, "PBEsol": 0.042, "LAK": 0.038}, {"member": "Mg at the Σ5 (310)[001] symmetric tilt boundary of Cu (fcc), 2.47 per nm²", "note": "The clean boundary has 0.153 fΩ m² in r²SCAN. In r²SCAN and PBEsol and LAK this cell or the clean one lacks the second, refined self-consistent run, so their difference is less sure.", "r²SCAN": -0.002, "PBEsol": -0.001, "LAK": -0.005}, {"member": "Mg at the Σ7 (111) twist boundary of Cu (fcc), 2.58 per nm²", "note": "The clean boundary has 0.104 fΩ m² in r²SCAN. From its start at the searched site the grains slid by 0.4 Å, and neighbours' distances changed by up to 2.1 Å. So the boundary has changed its form, and the added resistance includes that. In r²SCAN and PBEsol and LAK this cell or the clean one lacks the second, refined self-consistent run, so their difference is less sure.", "r²SCAN": 0.008, "PBEsol": 0.006, "LAK": 0.009}, {"member": "Mg at the Σ7 (321)[-111] symmetric tilt boundary of Cu (fcc), 4.18 per nm²", "note": "The clean boundary has 0.157 fΩ m² in r²SCAN. From its start at the searched site the grains slid by 0.4 Å, and neighbours' distances changed by up to 0.3 Å. So the boundary has changed its form, and the added resistance includes that. In r²SCAN and PBEsol and LAK this cell or the clean one lacks the second, refined self-consistent run, so their difference is less sure.", "r²SCAN": -0.006, "PBEsol": -0.007, "LAK": -0.008}, {"member": "Mg at the Σ9 (114)[1-10] symmetric tilt boundary of Cu (fcc), 3.69 per nm²", "note": "The clean boundary has 0.118 fΩ m² in r²SCAN. Few or none of the search's random starts led straight to this form, so a lower one may well exist. In r²SCAN and PBEsol and LAK this cell or the clean one lacks the second, refined self-consistent run, so their difference is less sure.", "r²SCAN": 0.018, "PBEsol": 0.014, "LAK": 0.019}, {"member": "Mg at the Σ9 (221)[1-10] symmetric tilt boundary of Cu (fcc), 2.61 per nm²", "note": "The clean boundary has 0.25 fΩ m² in r²SCAN. In r²SCAN and PBEsol and LAK this cell or the clean one lacks the second, refined self-consistent run, so their difference is less sure.", "r²SCAN": -0.016, "PBEsol": -0.015, "LAK": -0.017}, {"member": "Mg at the (10-11)[1-210] symmetric tilt boundary of Ru (hcp), 2.53 per nm²", "note": "The clean boundary has 0.284 fΩ m² in r²SCAN. In r²SCAN and PBEsol and LAK this cell or the clean one lacks the second, refined self-consistent run, so their difference is less sure.", "r²SCAN": 0.301, "PBEsol": 0.306, "LAK": 0.302}, {"member": "Mg at the (10-12)[1-210] symmetric tilt boundary of Ru (hcp), 2.92 per nm²", "note": "The clean boundary has 0.544 fΩ m² in r²SCAN. In r²SCAN and PBEsol and LAK this cell or the clean one lacks the second, refined self-consistent run, so their difference is less sure. In the transmission's longer slab r²SCAN leaves a force of 0.11 eV/Å on a relaxed atom.", "r²SCAN": 0.075, "PBEsol": 0.077, "LAK": 0.074}, {"member": "Mg at the (10-13)[1-210] symmetric tilt boundary of Ru (hcp), 2.25 per nm²", "note": "The clean boundary has 0.319 fΩ m² in r²SCAN. In r²SCAN and PBEsol and LAK this cell or the clean one lacks the second, refined self-consistent run, so their difference is less sure. In the transmission's longer slab r²SCAN leaves a force of 0.13 eV/Å on a relaxed atom.", "r²SCAN": 0.191, "PBEsol": 0.189, "LAK": 0.194}, {"member": "Mg at the (11-21)[1-100] symmetric tilt boundary of Ru (hcp), 2.39 per nm²", "note": "The clean boundary has 0.396 fΩ m² in r²SCAN. In r²SCAN and PBEsol and LAK this cell or the clean one lacks the second, refined self-consistent run, so their difference is less sure.", "r²SCAN": 0.185, "PBEsol": 0.185, "LAK": 0.186}, {"member": "Mg at the (11-22)[1-100] symmetric tilt boundary of Ru (hcp), 4.23 per nm²", "note": "The clean boundary has 0.392 fΩ m² in r²SCAN. In r²SCAN and PBEsol and LAK this cell or the clean one lacks the second, refined self-consistent run, so their difference is less sure.", "r²SCAN": 0.253, "PBEsol": 0.255, "LAK": 0.253}, {"member": "Mg at the (11-23)[1-100] symmetric tilt boundary of Ru (hcp), 3.63 per nm²", "note": "The clean boundary has 0.649 fΩ m² in r²SCAN. In r²SCAN and PBEsol and LAK this cell or the clean one lacks the second, refined self-consistent run, so their difference is less sure. In the transmission's longer slab r²SCAN leaves a force of 0.12 eV/Å on a relaxed atom.", "r²SCAN": 0.067, "PBEsol": 0.064, "LAK": 0.076}, {"member": "Mg at the (11-24)[1-100] symmetric tilt boundary of Ru (hcp), 3.1 per nm²", "note": "The clean boundary has 0.743 fΩ m² in r²SCAN. In r²SCAN and PBEsol and LAK this cell or the clean one lacks the second, refined self-consistent run, so their difference is less sure. In the transmission's longer slab r²SCAN leaves a force of 0.17 eV/Å on a relaxed atom.", "r²SCAN": -0.027, "PBEsol": -0.029, "LAK": -0.019}, {"member": "Mg at the (20-21)[1-210] symmetric tilt boundary of Ru (hcp), 4.18 per nm²", "note": "The clean boundary has 0.466 fΩ m² in r²SCAN. In r²SCAN and PBEsol and LAK this cell or the clean one lacks the second, refined self-consistent run, so their difference is less sure. In the transmission's longer slab r²SCAN leaves a force of 0.17 eV/Å on a relaxed atom.", "r²SCAN": 0.33, "PBEsol": 0.324, "LAK": 0.338}, {"member": "Mg at the (21-31) twin boundary of Ru (hcp), 3.21 per nm²", "note": "The clean boundary has 0.767 fΩ m² in r²SCAN. From its start at the searched site the grains slid by 0.4 Å, and neighbours' distances changed by up to 0.3 Å. So the boundary has changed its form, and the added resistance includes that. In r²SCAN and PBEsol and LAK this cell or the clean one lacks the second, refined self-consistent run, so their difference is less sure.", "r²SCAN": 0.199, "PBEsol": 0.193, "LAK": 0.209}, {"member": "Mg at the Σ11 (113)[1-10] symmetric tilt boundary of Al (fcc), 2.52 per nm²", "note": "The clean boundary has 0.347 fΩ m² in r²SCAN. In r²SCAN and PBEsol and LAK this cell or the clean one lacks the second, refined self-consistent run, so their difference is less sure.", "r²SCAN": 0.04, "PBEsol": 0.046, "LAK": 0.038}, {"member": "Mg at the Σ11 (113)[1-10] symmetric tilt boundary of Ir (fcc), 2.72 per nm²", "note": "The clean boundary has 0.284 fΩ m² in r²SCAN. In r²SCAN and PBEsol and LAK and PBEsol+SOC this cell or the clean one lacks the second, refined self-consistent run, so their difference is less sure.", "r²SCAN": 0.323, "PBEsol": 0.313, "LAK": 0.34, "PBEsol+SOC": 0.295}, {"member": "Mg at the Σ11 (113)[1-10] symmetric tilt boundary of Mo (bcc), 3.04 per nm²", "note": "The clean boundary has 0.858 fΩ m² in r²SCAN. In r²SCAN and PBEsol and LAK this cell or the clean one lacks the second, refined self-consistent run, so their difference is less sure. In the transmission's longer slab r²SCAN leaves a force of 0.16 eV/Å on a relaxed atom.", "r²SCAN": 0.207, "PBEsol": 0.182, "LAK": 0.247}, {"member": "Mg at the Σ11 (113)[1-10] symmetric tilt boundary of Rh (fcc), 2.78 per nm²", "note": "The clean boundary has 0.194 fΩ m² in r²SCAN. In r²SCAN and PBEsol and LAK this cell or the clean one lacks the second, refined self-consistent run, so their difference is less sure.", "r²SCAN": 0.196, "PBEsol": 0.2, "LAK": 0.19}, {"member": "Mg at the Σ11 (332)[1-10] symmetric tilt boundary of Al (fcc), 2.67 per nm²", "note": "The clean boundary has 0.367 fΩ m² in r²SCAN. In r²SCAN and PBEsol and LAK this cell or the clean one lacks the second, refined self-consistent run, so their difference is less sure.", "r²SCAN": 0.002, "PBEsol": 0.008, "LAK": 0.001}, {"member": "Mg at the Σ11 (332)[1-10] symmetric tilt boundary of Mo (bcc), 4.3 per nm²", "note": "The clean boundary has 0.914 fΩ m² in r²SCAN. From its start at the searched site the grains slid by 0.7 Å, and neighbours' distances changed by up to 0.5 Å. So the boundary has changed its form, and the added resistance includes that. In r²SCAN and PBEsol and LAK this cell or the clean one lacks the second, refined self-consistent run, so their difference is less sure. In the transmission's longer slab r²SCAN leaves a force of 0.14 eV/Å on a relaxed atom.", "r²SCAN": -0.02, "PBEsol": -0.029, "LAK": -0.014}, {"member": "Mg at the Σ13 (431)[-111] symmetric tilt boundary of Mo (bcc), 3.95 per nm²", "note": "The clean boundary has 0.811 fΩ m² in r²SCAN. In r²SCAN and PBEsol and LAK this cell or the clean one lacks the second, refined self-consistent run, so their difference is less sure. In the transmission's longer slab r²SCAN leaves a force of 0.12 eV/Å on a relaxed atom.", "r²SCAN": 0.186, "PBEsol": 0.185, "LAK": 0.184}, {"member": "Mg at the Σ13 (510)[001] symmetric tilt boundary of Al (fcc), 2.46 per nm²", "note": "The clean boundary has 0.298 fΩ m² in r²SCAN. In r²SCAN and PBEsol and LAK this cell or the clean one lacks the second, refined self-consistent run, so their difference is less sure.", "r²SCAN": 0.024, "PBEsol": 0.026, "LAK": 0.025}, {"member": "Mg at the Σ13 (510)[001] symmetric tilt boundary of Mo (bcc), 3.95 per nm²", "note": "The clean boundary has 0.588 fΩ m² in r²SCAN. In r²SCAN and PBEsol and LAK this cell or the clean one lacks the second, refined self-consistent run, so their difference is less sure.", "r²SCAN": 0.413, "PBEsol": 0.404, "LAK": 0.429}, {"member": "Mg at the Σ17 (530)[001] symmetric tilt boundary of Mo (bcc), 3.46 per nm²", "note": "The clean boundary has 0.861 fΩ m² in r²SCAN. In r²SCAN and PBEsol and LAK this cell or the clean one lacks the second, refined self-consistent run, so their difference is less sure.", "r²SCAN": 0.23, "PBEsol": 0.233, "LAK": 0.213}, {"member": "Mg at the Σ19 (116)[1-10] symmetric tilt boundary of Mo (bcc), 3.27 per nm²", "note": "The clean boundary has 0.851 fΩ m² in r²SCAN. In r²SCAN and PBEsol and LAK this cell or the clean one lacks the second, refined self-consistent run, so their difference is less sure.", "r²SCAN": 0.019, "PBEsol": 0.039, "LAK": -0.009}, {"member": "Mg at the Σ19 (331)[1-10] symmetric tilt boundary of Al (fcc), 2.88 per nm²", "note": "The clean boundary has 0.373 fΩ m² in r²SCAN. In r²SCAN and PBEsol and LAK this cell or the clean one lacks the second, refined self-consistent run, so their difference is less sure.", "r²SCAN": 0.061, "PBEsol": 0.062, "LAK": 0.059}, {"member": "Mg at the Σ3 (110) twist boundary of Mo (bcc), 2.37 per nm²", "note": "The clean boundary has 0.76 fΩ m² in r²SCAN. In r²SCAN the guest hardly binds to this boundary, if at all, so it wouldn't gather there. Its site lies 1.2 Å from the plane. In r²SCAN and PBEsol and LAK this cell or the clean one lacks the second, refined self-consistent run, so their difference is less sure.", "r²SCAN": 0.184, "PBEsol": 0.161, "LAK": 0.207}, {"member": "Mg at the Σ3 (111)[1-10] symmetric tilt boundary of Al (fcc), 2.89 per nm²", "note": "The clean boundary has 0.136 fΩ m² in r²SCAN. In r²SCAN the guest hardly binds to this boundary, if at all, so it wouldn't gather there. Its site lies 2.3 Å from the plane. In r²SCAN and PBEsol and LAK this cell or the clean one lacks the second, refined self-consistent run, so their difference is less sure.", "r²SCAN": 0.018, "PBEsol": 0.018, "LAK": 0.02}, {"member": "Mg at the Σ3 (111)[1-10] symmetric tilt boundary of Ir (fcc), 3.12 per nm²", "note": "The clean boundary has 0.0979 fΩ m² in r²SCAN. In r²SCAN and PBEsol and LAK and PBEsol+SOC this cell or the clean one lacks the second, refined self-consistent run, so their difference is less sure.", "r²SCAN": 0.287, "PBEsol": 0.283, "LAK": 0.296, "PBEsol+SOC": 0.283}, {"member": "Mg at the Σ3 (111)[1-10] symmetric tilt boundary of Mo (bcc), 2.91 per nm²", "note": "The clean boundary has 0.787 fΩ m² in r²SCAN. The methods differ by more than twofold on what the guest adds, so its size is unsettled. In r²SCAN and PBEsol and LAK this cell or the clean one lacks the second, refined self-consistent run, so their difference is less sure.", "r²SCAN": 0.135, "PBEsol": 0.097, "LAK": 0.204}, {"member": "Mg at the Σ3 (111)[1-10] symmetric tilt boundary of Rh (fcc), 3.2 per nm²", "note": "The clean boundary has 0.0737 fΩ m² in r²SCAN. In r²SCAN and PBEsol and LAK this cell or the clean one lacks the second, refined self-consistent run, so their difference is less sure.", "r²SCAN": 0.221, "PBEsol": 0.221, "LAK": 0.223}, {"member": "Mg at the Σ3 (111)[1-10] symmetric tilt boundary of W (bcc), 2.87 per nm²", "note": "The clean boundary has 1.47 fΩ m² in r²SCAN. The methods differ by more than twofold on what the guest adds, so its size is unsettled. In r²SCAN and PBEsol and LAK and PBEsol+SOC this cell or the clean one lacks the second, refined self-consistent run, so their difference is less sure.", "r²SCAN": -0.02, "PBEsol": -0.1, "LAK": 0.21, "PBEsol+SOC": 0.14}, {"member": "Mg at the Σ3 (112)[1-10] symmetric tilt boundary of Al (fcc), 2.56 per nm²", "note": "The clean boundary has 0.339 fΩ m² in r²SCAN. From its start at the searched site the grains slid by 0.3 Å, and neighbours' distances changed by up to 1.2 Å. So the boundary has changed its form, and the added resistance includes that. In r²SCAN and PBEsol and LAK this cell or the clean one lacks the second, refined self-consistent run, so their difference is less sure.", "r²SCAN": 0.006, "PBEsol": 0.016, "LAK": 0.002}, {"member": "Mg at the Σ3 (112)[1-10] symmetric tilt boundary of Ir (fcc), 2.76 per nm²", "note": "The clean boundary has 0.575 fΩ m² in r²SCAN. In r²SCAN and PBEsol and LAK and PBEsol+SOC this cell or the clean one lacks the second, refined self-consistent run, so their difference is less sure. In the transmission's longer slab r²SCAN leaves a force of 0.11 eV/Å on a relaxed atom.", "r²SCAN": 0.104, "PBEsol": 0.104, "LAK": 0.103, "PBEsol+SOC": 0.131}, {"member": "Mg at the Σ3 (112)[1-10] symmetric tilt boundary of Mo (bcc), 2.74 per nm²", "note": "The clean boundary has 0.66 fΩ m² in r²SCAN. In r²SCAN the guest hardly binds to this boundary, if at all, so it wouldn't gather there. Its site lies 1.4 Å from the plane. In r²SCAN and PBEsol and LAK this cell or the clean one lacks the second, refined self-consistent run, so their difference is less sure. In the transmission's longer slab r²SCAN leaves a force of 0.13 eV/Å on a relaxed atom.", "r²SCAN": 0.172, "PBEsol": 0.159, "LAK": 0.191}, {"member": "Mg at the Σ3 (112)[1-10] symmetric tilt boundary of Rh (fcc), 2.83 per nm²", "note": "The clean boundary has 0.368 fΩ m² in r²SCAN. In r²SCAN and PBEsol and LAK this cell or the clean one lacks the second, refined self-consistent run, so their difference is less sure.", "r²SCAN": 0.11, "PBEsol": 0.103, "LAK": 0.115}, {"member": "Mg at the Σ3 (112)[1-10] symmetric tilt boundary of W (bcc), 2.71 per nm²", "note": "The clean boundary has 0.996 fΩ m² in r²SCAN. The methods differ by more than twofold on what the guest adds, so its size is unsettled. In r²SCAN and PBEsol and LAK and PBEsol+SOC this cell or the clean one lacks the second, refined self-consistent run, so their difference is less sure. In the transmission's longer slab r²SCAN leaves a force of 0.11 eV/Å on a relaxed atom.", "r²SCAN": 0.448, "PBEsol": 0.356, "LAK": 0.73, "PBEsol+SOC": 0.37}, {"member": "Mg at the Σ5 (001) twist boundary of Ir (fcc), 2.71 per nm²", "note": "The clean boundary has 0.604 fΩ m² in r²SCAN. In r²SCAN and PBEsol and LAK and PBEsol+SOC this cell or the clean one lacks the second, refined self-consistent run, so their difference is less sure.", "r²SCAN": 0.224, "PBEsol": 0.206, "LAK": 0.251, "PBEsol+SOC": 0.2}, {"member": "Mg at the Σ5 (001) twist boundary of Mo (bcc), 2.01 per nm²", "note": "The clean boundary has 1.12 fΩ m² in r²SCAN. In r²SCAN and PBEsol and LAK this cell or the clean one lacks the second, refined self-consistent run, so their difference is less sure. In the transmission's longer slab r²SCAN leaves a force of 0.12 eV/Å on a relaxed atom.", "r²SCAN": 0.02, "PBEsol": 0.02, "LAK": 0.01}, {"member": "Mg at the Σ5 (001) twist boundary of Rh (fcc), 2.77 per nm²", "note": "The clean boundary has 0.398 fΩ m² in r²SCAN. In r²SCAN and PBEsol and LAK this cell or the clean one lacks the second, refined self-consistent run, so their difference is less sure.", "r²SCAN": 0.133, "PBEsol": 0.128, "LAK": 0.137}, {"member": "Mg at the Σ5 (210)[001] symmetric tilt boundary of Al (fcc), 2.8 per nm²", "note": "The clean boundary has 0.437 fΩ m² in r²SCAN. In r²SCAN and PBEsol and LAK this cell or the clean one lacks the second, refined self-consistent run, so their difference is less sure.", "r²SCAN": 0.117, "PBEsol": 0.108, "LAK": 0.123}, {"member": "Mg at the Σ5 (210)[001] symmetric tilt boundary of Ir (fcc), 3.03 per nm²", "note": "The clean boundary has 0.456 fΩ m² in r²SCAN. In r²SCAN and PBEsol and LAK and PBEsol+SOC this cell or the clean one lacks the second, refined self-consistent run, so their difference is less sure.", "r²SCAN": 0.198, "PBEsol": 0.188, "LAK": 0.208, "PBEsol+SOC": 0.198}, {"member": "Mg at the Σ5 (210)[001] symmetric tilt boundary of Mo (bcc), 1.13 per nm²", "note": "The clean boundary has 0.946 fΩ m² in r²SCAN. In r²SCAN and PBEsol and LAK this cell or the clean one lacks the second, refined self-consistent run, so their difference is less sure.", "r²SCAN": 0.05, "PBEsol": 0.045, "LAK": 0.063}, {"member": "Mg at the Σ5 (210)[001] symmetric tilt boundary of Rh (fcc), 3.1 per nm²", "note": "The clean boundary has 0.309 fΩ m² in r²SCAN. In r²SCAN and PBEsol and LAK this cell or the clean one lacks the second, refined self-consistent run, so their difference is less sure. In the transmission's longer slab r²SCAN leaves a force of 0.11 eV/Å on a relaxed atom.", "r²SCAN": 0.156, "PBEsol": 0.15, "LAK": 0.158}, {"member": "Mg at the Σ5 (210)[001] symmetric tilt boundary of W (bcc), 1.11 per nm²", "note": "The clean boundary has 1.41 fΩ m² in r²SCAN. In r²SCAN and PBEsol and LAK and PBEsol+SOC this cell or the clean one lacks the second, refined self-consistent run, so their difference is less sure. In the transmission's longer slab r²SCAN leaves a force of 0.14 eV/Å on a relaxed atom.", "r²SCAN": 0.11, "PBEsol": 0.08, "LAK": 0.18, "PBEsol+SOC": 0.11}, {"member": "Mg at the Σ5 (310)[001] symmetric tilt boundary of Al (fcc), 3.96 per nm²", "note": "The clean boundary has 0.345 fΩ m² in r²SCAN. In r²SCAN and PBEsol and LAK this cell or the clean one lacks the second, refined self-consistent run, so their difference is less sure.", "r²SCAN": 0.115, "PBEsol": 0.108, "LAK": 0.12}, {"member": "Mg at the Σ5 (310)[001] symmetric tilt boundary of Ir (fcc), 4.28 per nm²", "note": "The clean boundary has 0.789 fΩ m² in r²SCAN. From its start at the searched site the grains slid by 0.6 Å, and neighbours' distances changed by up to 0.4 Å. So the boundary has changed its form, and the added resistance includes that. In r²SCAN and PBEsol and LAK and PBEsol+SOC this cell or the clean one lacks the second, refined self-consistent run, so their difference is less sure. In the transmission's longer slab r²SCAN leaves a force of 0.11 eV/Å on a relaxed atom.", "r²SCAN": -0.051, "PBEsol": -0.061, "LAK": -0.047, "PBEsol+SOC": -0.038}, {"member": "Mg at the Σ5 (310)[001] symmetric tilt boundary of Mo (bcc), 3.19 per nm²", "note": "The clean boundary has 0.668 fΩ m² in r²SCAN. In r²SCAN and PBEsol and LAK this cell or the clean one lacks the second, refined self-consistent run, so their difference is less sure.", "r²SCAN": 0.353, "PBEsol": 0.335, "LAK": 0.383}, {"member": "Mg at the Σ5 (310)[001] symmetric tilt boundary of Rh (fcc), 4.38 per nm²", "note": "The clean boundary has 0.525 fΩ m² in r²SCAN. From its start at the searched site the grains slid by 0.6 Å, and neighbours' distances changed by up to 0.4 Å. So the boundary has changed its form, and the added resistance includes that. In r²SCAN and PBEsol and LAK this cell or the clean one lacks the second, refined self-consistent run, so their difference is less sure. In the transmission's longer slab r²SCAN leaves a force of 0.13 eV/Å on a relaxed atom.", "r²SCAN": 0.023, "PBEsol": 0.01, "LAK": 0.039}, {"member": "Mg at the Σ5 (310)[001] symmetric tilt boundary of W (bcc), 3.15 per nm²", "note": "The clean boundary has 1.13 fΩ m² in r²SCAN. In r²SCAN and PBEsol and LAK and PBEsol+SOC this cell or the clean one lacks the second, refined self-consistent run, so their difference is less sure.", "r²SCAN": 0.52, "PBEsol": 0.49, "LAK": 0.78, "PBEsol+SOC": 0.59}, {"member": "Mg at the Σ7 (0001) twist boundary of Ru (hcp), 2.26 per nm²", "note": "The clean boundary has 0.627 fΩ m² in r²SCAN. In r²SCAN and PBEsol and LAK this cell or the clean one lacks the second, refined self-consistent run, so their difference is less sure.", "r²SCAN": 0.203, "PBEsol": 0.204, "LAK": 0.207}, {"member": "Mg at the Σ7 (21-30)[0001] symmetric tilt boundary of Ru (hcp), 3.28 per nm²", "note": "The clean boundary has 0.576 fΩ m² in r²SCAN. In r²SCAN and PBEsol and LAK this cell or the clean one lacks the second, refined self-consistent run, so their difference is less sure.", "r²SCAN": 0.269, "PBEsol": 0.259, "LAK": 0.285}, {"member": "Mg at the Σ7 (321)[-111] symmetric tilt boundary of Ir (fcc), 3.62 per nm²", "note": "The clean boundary has 0.755 fΩ m² in r²SCAN. From its start at the searched site the grains slid by 0.4 Å, and neighbours' distances changed by up to 0.2 Å. So the boundary has changed its form, and the added resistance includes that. In r²SCAN and PBEsol and LAK and PBEsol+SOC this cell or the clean one lacks the second, refined self-consistent run, so their difference is less sure.", "r²SCAN": 0.143, "PBEsol": 0.14, "LAK": 0.139, "PBEsol+SOC": 0.152}, {"member": "Mg at the Σ7 (321)[-111] symmetric tilt boundary of Mo (bcc), 2.69 per nm²", "note": "The clean boundary has 0.767 fΩ m² in r²SCAN. In r²SCAN and PBEsol and LAK this cell or the clean one lacks the second, refined self-consistent run, so their difference is less sure. In the transmission's longer slab r²SCAN leaves a force of 0.12 eV/Å on a relaxed atom.", "r²SCAN": 0.201, "PBEsol": 0.179, "LAK": 0.224}, {"member": "Mg at the Σ7 (321)[-111] symmetric tilt boundary of Rh (fcc), 3.7 per nm²", "note": "The clean boundary has 0.503 fΩ m² in r²SCAN. From its start at the searched site the grains slid by 0.4 Å, and neighbours' distances changed by up to 0.3 Å. So the boundary has changed its form, and the added resistance includes that. In r²SCAN and PBEsol and LAK this cell or the clean one lacks the second, refined self-consistent run, so their difference is less sure.", "r²SCAN": 0.152, "PBEsol": 0.151, "LAK": 0.156}, {"member": "Mg at the Σ9 (114)[1-10] symmetric tilt boundary of Ir (fcc), 3.19 per nm²", "note": "The clean boundary has 0.55 fΩ m² in r²SCAN. Few or none of the search's random starts led straight to this form, so a lower one may well exist. In r²SCAN and PBEsol and LAK and PBEsol+SOC this cell or the clean one lacks the second, refined self-consistent run, so their difference is less sure.", "r²SCAN": 0.313, "PBEsol": 0.299, "LAK": 0.336, "PBEsol+SOC": 0.31}, {"member": "Mg at the Σ9 (114)[1-10] symmetric tilt boundary of Mo (bcc), 2.37 per nm²", "note": "The clean boundary has 0.891 fΩ m² in r²SCAN. In r²SCAN and PBEsol and LAK this cell or the clean one lacks the second, refined self-consistent run, so their difference is less sure.", "r²SCAN": 0.027, "PBEsol": 0.024, "LAK": 0.028}, {"member": "Mg at the Σ9 (114)[1-10] symmetric tilt boundary of Rh (fcc), 3.26 per nm²", "note": "The clean boundary has 0.41 fΩ m² in r²SCAN. In r²SCAN and PBEsol and LAK this cell or the clean one lacks the second, refined self-consistent run, so their difference is less sure.", "r²SCAN": 0.197, "PBEsol": 0.198, "LAK": 0.193}, {"member": "Mg at the Σ9 (114)[1-10] symmetric tilt boundary of W (bcc), 2.35 per nm²", "note": "The clean boundary has 1.32 fΩ m² in r²SCAN. The methods differ by more than twofold on what the guest adds, so its size is unsettled. In r²SCAN and PBEsol and LAK and PBEsol+SOC this cell or the clean one lacks the second, refined self-consistent run, so their difference is less sure. In the transmission's longer slab r²SCAN leaves a force of 0.11 eV/Å on a relaxed atom.", "r²SCAN": 0.13, "PBEsol": 0.1, "LAK": 0.18, "PBEsol+SOC": 0.06}, {"member": "Mg at the Σ9 (221)[1-10] symmetric tilt boundary of Ir (fcc), 2.25 per nm²", "note": "The clean boundary has 0.634 fΩ m² in r²SCAN. In r²SCAN and PBEsol and LAK and PBEsol+SOC this cell or the clean one lacks the second, refined self-consistent run, so their difference is less sure.", "r²SCAN": 0.164, "PBEsol": 0.158, "LAK": 0.176, "PBEsol+SOC": 0.156}, {"member": "Mg at the Σ9 (221)[1-10] symmetric tilt boundary of Mo (bcc), 3.36 per nm²", "note": "The clean boundary has 0.894 fΩ m² in r²SCAN. In r²SCAN and PBEsol and LAK this cell or the clean one lacks the second, refined self-consistent run, so their difference is less sure. In the transmission's longer slab r²SCAN leaves a force of 0.11 eV/Å on a relaxed atom.", "r²SCAN": 0.218, "PBEsol": 0.205, "LAK": 0.246}, {"member": "Mg at the Σ9 (221)[1-10] symmetric tilt boundary of Rh (fcc), 2.31 per nm²", "note": "The clean boundary has 0.404 fΩ m² in r²SCAN. In r²SCAN and PBEsol and LAK this cell or the clean one lacks the second, refined self-consistent run, so their difference is less sure. In the transmission's longer slab r²SCAN leaves a force of 0.10 eV/Å on a relaxed atom.", "r²SCAN": 0.112, "PBEsol": 0.111, "LAK": 0.11}, {"member": "Mg in place of Al at the (101)[010] symmetric tilt boundary of CuAl2 (θ phase), 4.34 per nm²", "note": "The clean boundary has 0.669 fΩ m² in r²SCAN. In r²SCAN and PBEsol and LAK this cell or the clean one lacks the second, refined self-consistent run, so their difference is less sure.", "r²SCAN": 0.168, "PBEsol": 0.133, "LAK": 0.184}, {"member": "Mg in place of Al at the (112)[1-10] symmetric tilt boundary of CuAl2 (θ phase), 1.21 per nm²", "note": "The clean boundary has 0.588 fΩ m² in r²SCAN. Its disturbed atoms lie in separate layers, or spread over more than 9 Å, so it may include a fault beside the named boundary, and its values are those of the whole. Few or none of the search's random starts led straight to this form, so a lower one may well exist. In r²SCAN and PBEsol and LAK this cell or the clean one lacks the second, refined self-consistent run, so their difference is less sure.", "r²SCAN": 0.021, "PBEsol": 0.016, "LAK": 0.022}, {"member": "Mg in place of Al at the (211) twin boundary of CuAl2 (θ phase), 2.71 per nm²", "note": "The clean boundary has 0.914 fΩ m² in r²SCAN. Its disturbed atoms lie in separate layers, or spread over more than 9 Å, so it may include a fault beside the named boundary, and its values are those of the whole. In r²SCAN and PBEsol and LAK this cell or the clean one lacks the second, refined self-consistent run, so their difference is less sure.", "r²SCAN": 0.121, "PBEsol": 0.108, "LAK": 0.124}, {"member": "Mg in place of Al at the Σ11 (113)[1-10] symmetric tilt boundary of Al3Sc (L12), 1.81 per nm²", "note": "The clean boundary has 1.74 fΩ m² in r²SCAN. In r²SCAN and PBEsol and LAK this cell or the clean one lacks the second, refined self-consistent run, so their difference is less sure.", "r²SCAN": -0.08, "PBEsol": -0.07, "LAK": -0.1}, {"member": "Mg in place of Al at the Σ3 (111)[1-10] symmetric tilt boundary of NiAl (CsCl type), 3.52 per nm²", "note": "The clean boundary has 0.7 fΩ m² in r²SCAN. In r²SCAN and PBEsol and LAK this cell or the clean one lacks the second, refined self-consistent run, so their difference is less sure.", "r²SCAN": 0.267, "PBEsol": 0.239, "LAK": 0.293}, {"member": "Mg in place of Al at the Σ3 (111)[1-10] symmetric tilt boundary of RuAl (CsCl type), 3.24 per nm²", "note": "The clean boundary has 1.5 fΩ m² in r²SCAN. In r²SCAN and PBEsol and LAK this cell or the clean one lacks the second, refined self-consistent run, so their difference is less sure.", "r²SCAN": -0.22, "PBEsol": -0.23, "LAK": -0.22}, {"member": "Mg in place of Al at the Σ3 (112)[1-10] symmetric tilt boundary of NiAl (CsCl type), 2.49 per nm²", "note": "The clean boundary has 0.291 fΩ m² in r²SCAN. In r²SCAN and PBEsol and LAK this cell or the clean one lacks the second, refined self-consistent run, so their difference is less sure.", "r²SCAN": 0.027, "PBEsol": 0.026, "LAK": 0.028}, {"member": "Mg in place of Al at the Σ3 (112)[1-10] symmetric tilt boundary of RuAl (CsCl type), 2.29 per nm²", "note": "The clean boundary has 0.655 fΩ m² in r²SCAN. In r²SCAN and PBEsol and LAK this cell or the clean one lacks the second, refined self-consistent run, so their difference is less sure.", "r²SCAN": 0.044, "PBEsol": 0.045, "LAK": 0.049}, {"member": "Mg in place of Al at the Σ5 (210)[001] symmetric tilt boundary of Al3Sc (L12), 2.68 per nm²", "note": "The clean boundary has 1.54 fΩ m² in r²SCAN. In r²SCAN and PBEsol and LAK this cell or the clean one lacks the second, refined self-consistent run, so their difference is less sure.", "r²SCAN": 0.26, "PBEsol": 0.26, "LAK": 0.26}, {"member": "Mg in place of Al at the Σ5 (310)[001] symmetric tilt boundary of Al3Sc (L12), 1.89 per nm²", "note": "The clean boundary has 1.79 fΩ m² in r²SCAN. In r²SCAN and PBEsol and LAK this cell or the clean one lacks the second, refined self-consistent run, so their difference is less sure.", "r²SCAN": 0.0, "PBEsol": 0.0, "LAK": 0.01}, {"member": "Mg in place of Al at the Σ5 (310)[001] symmetric tilt boundary of CuAl2 (θ phase), 2.2 per nm²", "note": "The clean boundary has 0.502 fΩ m² in r²SCAN. Its disturbed atoms lie in separate layers, or spread over more than 9 Å, so it may include a fault beside the named boundary, and its values are those of the whole. In r²SCAN and PBEsol and LAK this cell or the clean one lacks the second, refined self-consistent run, so their difference is less sure.", "r²SCAN": 0.091, "PBEsol": 0.109, "LAK": 0.093}, {"member": "Mg in place of Al at the Σ5 (310)[001] symmetric tilt boundary of NiAl (CsCl type), 3.86 per nm²", "note": "The clean boundary has 0.575 fΩ m² in r²SCAN. In r²SCAN and PBEsol and LAK this cell or the clean one lacks the second, refined self-consistent run, so their difference is less sure.", "r²SCAN": 0.022, "PBEsol": 0.023, "LAK": 0.028}, {"member": "Mg in place of Al at the Σ5 (310)[001] symmetric tilt boundary of RuAl (CsCl type), 3.55 per nm²", "note": "The clean boundary has 2.39 fΩ m² in r²SCAN. In r²SCAN and PBEsol and LAK this cell or the clean one lacks the second, refined self-consistent run, so their difference is less sure. In the transmission's longer slab r²SCAN leaves a force of 0.12 eV/Å on a relaxed atom.", "r²SCAN": 0.08, "PBEsol": 0.06, "LAK": 0.1}, {"member": "Mg in place of Co at the Σ11 (113)[1-10] symmetric tilt boundary of CoSi2 (fluorite), 2.13 per nm²", "note": "The clean boundary has 1.99 fΩ m² in r²SCAN. In r²SCAN and PBEsol and LAK this cell or the clean one lacks the second, refined self-consistent run, so their difference is less sure.", "r²SCAN": -0.29, "PBEsol": -0.26, "LAK": -0.31}, {"member": "Mg in place of Cu at the (101)[010] symmetric tilt boundary of CuAl2 (θ phase), 4.34 per nm²", "note": "The clean boundary has 0.669 fΩ m² in r²SCAN. From its start at the searched site the grains slid by 1.7 Å, and neighbours' distances changed by up to 1.4 Å. So the boundary has changed its form, and the added resistance includes that. In r²SCAN and PBEsol and LAK this cell or the clean one lacks the second, refined self-consistent run, so their difference is less sure.", "r²SCAN": 0.146, "PBEsol": 0.096, "LAK": 0.175}, {"member": "Mg in place of Cu at the (112)[1-10] symmetric tilt boundary of CuAl2 (θ phase), 1.21 per nm²", "note": "The clean boundary has 0.588 fΩ m² in r²SCAN. Its disturbed atoms lie in separate layers, or spread over more than 9 Å, so it may include a fault beside the named boundary, and its values are those of the whole. Few or none of the search's random starts led straight to this form, so a lower one may well exist. In r²SCAN and PBEsol and LAK this cell or the clean one lacks the second, refined self-consistent run, so their difference is less sure.", "r²SCAN": 0.005, "PBEsol": 0.005, "LAK": 0.005}, {"member": "Mg in place of Cu at the (211) twin boundary of CuAl2 (θ phase), 2.71 per nm²", "note": "The clean boundary has 0.914 fΩ m² in r²SCAN. Its disturbed atoms lie in separate layers, or spread over more than 9 Å, so it may include a fault beside the named boundary, and its values are those of the whole. The dilute search set a lower form aside, since the host changed in it or the guest left. In r²SCAN and PBEsol and LAK this cell or the clean one lacks the second, refined self-consistent run, so their difference is less sure.", "r²SCAN": 0.066, "PBEsol": 0.062, "LAK": 0.067}, {"member": "Mg in place of Cu at the Σ5 (310)[001] symmetric tilt boundary of CuAl2 (θ phase), 2.2 per nm²", "note": "The clean boundary has 0.502 fΩ m² in r²SCAN. Its disturbed atoms lie in separate layers, or spread over more than 9 Å, so it may include a fault beside the named boundary, and its values are those of the whole. In r²SCAN and PBEsol and LAK this cell or the clean one lacks the second, refined self-consistent run, so their difference is less sure.", "r²SCAN": 0.087, "PBEsol": 0.084, "LAK": 0.089}, {"member": "Mg in place of Mo at the (112)[1-10] symmetric tilt boundary of MoSi2 (C11b), 2.44 per nm²", "note": "The clean boundary has 14.8 fΩ m² in r²SCAN. In r²SCAN and PBEsol and LAK this cell or the clean one lacks the second, refined self-consistent run, so their difference is less sure. That matters more in this crystal. In the transmission's longer slab r²SCAN leaves a force of 0.11 eV/Å on a relaxed atom. In r²SCAN, PBEsol and LAK: a crystal has few channels. ", "r²SCAN": -3.0, "PBEsol": -2.3, "LAK": -3.9}, {"member": "Mg in place of Ni at the (011) twin boundary of NiSi (MnP type), 3.01 per nm²", "note": "The clean boundary has 1.84 fΩ m² in r²SCAN. From its start at the searched site the grains slid by 0.2 Å, and neighbours' distances changed by up to 0.7 Å. So the boundary has changed its form, and the added resistance includes that. In r²SCAN and PBEsol and LAK this cell or the clean one lacks the second, refined self-consistent run, so their difference is less sure.", "r²SCAN": 0.21, "PBEsol": 0.17, "LAK": 0.23}, {"member": "Mg in place of Ni at the (110) twin boundary of NiSi (MnP type), 2.94 per nm²", "note": "The clean boundary has 1.17 fΩ m² in r²SCAN. From its start at the searched site the grains slid by 0.4 Å, and neighbours' distances changed by up to 0.4 Å. So the boundary has changed its form, and the added resistance includes that. In r²SCAN and PBEsol and LAK this cell or the clean one lacks the second, refined self-consistent run, so their difference is less sure.", "r²SCAN": 0.07, "PBEsol": 0.05, "LAK": 0.07}, {"member": "Mg in place of Ni at the Σ3 (111)[1-10] symmetric tilt boundary of NiAl (CsCl type), 3.52 per nm²", "note": "The clean boundary has 0.7 fΩ m² in r²SCAN. From its start at the searched site the grains slid by 0.2 Å, and neighbours' distances changed by up to 0.7 Å. So the boundary has changed its form, and the added resistance includes that. In r²SCAN and PBEsol and LAK this cell or the clean one lacks the second, refined self-consistent run, so their difference is less sure.", "r²SCAN": 0.198, "PBEsol": 0.195, "LAK": 0.209}, {"member": "Mg in place of Ni at the Σ3 (112)[1-10] symmetric tilt boundary of NiAl (CsCl type), 2.49 per nm²", "note": "The clean boundary has 0.291 fΩ m² in r²SCAN. In r²SCAN and PBEsol and LAK this cell or the clean one lacks the second, refined self-consistent run, so their difference is less sure.", "r²SCAN": 0.068, "PBEsol": 0.062, "LAK": 0.071}, {"member": "Mg in place of Ni at the Σ5 (310)[001] symmetric tilt boundary of NiAl (CsCl type), 3.86 per nm²", "note": "The clean boundary has 0.575 fΩ m² in r²SCAN. From its start at the searched site the grains slid by 0.7 Å, and neighbours' distances changed by up to 0.4 Å. So the boundary has changed its form, and the added resistance includes that. In r²SCAN and PBEsol and LAK this cell or the clean one lacks the second, refined self-consistent run, so their difference is less sure.", "r²SCAN": 0.343, "PBEsol": 0.317, "LAK": 0.365}, {"member": "Mg in place of Ni at the Σ9 (221)[1-10] symmetric tilt boundary of NiAl (CsCl type), 4.06 per nm²", "note": "The clean boundary has 1.11 fΩ m² in r²SCAN. Few or none of the search's random starts led straight to this form, so a lower one may well exist. In r²SCAN and PBEsol and LAK this cell or the clean one lacks the second, refined self-consistent run, so their difference is less sure.", "r²SCAN": -0.03, "PBEsol": -0.03, "LAK": -0.06}, {"member": "Mg in place of Ru at the Σ3 (111)[1-10] symmetric tilt boundary of RuAl (CsCl type), 3.24 per nm²", "note": "The clean boundary has 1.5 fΩ m² in r²SCAN. In r²SCAN and PBEsol and LAK this cell or the clean one lacks the second, refined self-consistent run, so their difference is less sure.", "r²SCAN": 0.59, "PBEsol": 0.52, "LAK": 0.66}, {"member": "Mg in place of Ru at the Σ3 (112)[1-10] symmetric tilt boundary of RuAl (CsCl type), 2.29 per nm²", "note": "The clean boundary has 0.655 fΩ m² in r²SCAN. From its start at the searched site the grains slid by 0.4 Å, and neighbours' distances changed by up to 0.2 Å. So the boundary has changed its form, and the added resistance includes that. In r²SCAN and PBEsol and LAK this cell or the clean one lacks the second, refined self-consistent run, so their difference is less sure.", "r²SCAN": 0.527, "PBEsol": 0.523, "LAK": 0.532}, {"member": "Mg in place of Ru at the Σ5 (310)[001] symmetric tilt boundary of RuAl (CsCl type), 3.55 per nm²", "note": "The clean boundary has 2.39 fΩ m² in r²SCAN. In r²SCAN and PBEsol and LAK this cell or the clean one lacks the second, refined self-consistent run, so their difference is less sure. In the transmission's longer slab r²SCAN leaves a force of 0.11 eV/Å on a relaxed atom.", "r²SCAN": -0.23, "PBEsol": -0.21, "LAK": -0.25}, {"member": "Mg in place of Sc at the Σ11 (113)[1-10] symmetric tilt boundary of Al3Sc (L12), 1.81 per nm²", "note": "The clean boundary has 1.74 fΩ m² in r²SCAN. In r²SCAN and PBEsol and LAK this cell or the clean one lacks the second, refined self-consistent run, so their difference is less sure.", "r²SCAN": -0.15, "PBEsol": -0.13, "LAK": -0.17}, {"member": "Mg in place of Sc at the Σ5 (210)[001] symmetric tilt boundary of Al3Sc (L12), 2.68 per nm²", "note": "The clean boundary has 1.54 fΩ m² in r²SCAN. In r²SCAN and PBEsol and LAK this cell or the clean one lacks the second, refined self-consistent run, so their difference is less sure.", "r²SCAN": 0.67, "PBEsol": 0.64, "LAK": 0.69}, {"member": "Mg in place of Sc at the Σ5 (310)[001] symmetric tilt boundary of Al3Sc (L12), 1.89 per nm²", "note": "The clean boundary has 1.79 fΩ m² in r²SCAN. In r²SCAN and PBEsol and LAK this cell or the clean one lacks the second, refined self-consistent run, so their difference is less sure.", "r²SCAN": -0.06, "PBEsol": -0.09, "LAK": -0.04}, {"member": "Mg in place of Si at the (011) twin boundary of NiSi (MnP type), 3.01 per nm²", "note": "The clean boundary has 1.84 fΩ m² in r²SCAN. In r²SCAN the guest hardly binds to this boundary, if at all, so it wouldn't gather there. Its site lies 1.1 Å from the plane. In r²SCAN and PBEsol and LAK this cell or the clean one lacks the second, refined self-consistent run, so their difference is less sure.", "r²SCAN": 0.56, "PBEsol": 0.55, "LAK": 0.54}, {"member": "Mg in place of Si at the (011) twin boundary of TiSi2 (C54), 3.53 per nm²", "note": "The clean boundary has 0.827 fΩ m² in r²SCAN. In r²SCAN the guest hardly binds to this boundary, if at all, so it wouldn't gather there. Its site lies 2.0 Å from the plane. In r²SCAN and PBEsol and LAK this cell or the clean one lacks the second, refined self-consistent run, so their difference is less sure.", "r²SCAN": 0.804, "PBEsol": 0.822, "LAK": 0.787}, {"member": "Mg in place of Si at the (110) twin boundary of NiSi (MnP type), 2.94 per nm²", "note": "The clean boundary has 1.17 fΩ m² in r²SCAN. In r²SCAN and PBEsol and LAK this cell or the clean one lacks the second, refined self-consistent run, so their difference is less sure.", "r²SCAN": 0.47, "PBEsol": 0.42, "LAK": 0.51}, {"member": "Mg in place of Si at the (112)[1-10] symmetric tilt boundary of MoSi2 (C11b), 1.22 per nm²", "note": "The clean boundary has 14.8 fΩ m² in r²SCAN. The methods differ by more than twofold on what the guest adds, so its size is unsettled. In r²SCAN and PBEsol and LAK this cell or the clean one lacks the second, refined self-consistent run, so their difference is less sure. That matters more in this crystal. In the transmission's longer slab r²SCAN leaves a force of 0.11 eV/Å on a relaxed atom. In r²SCAN, PBEsol and LAK: a crystal has few channels. ", "r²SCAN": 2.5, "PBEsol": 0.4, "LAK": 5.3}, {"member": "Mg in place of Si at the (113) twin boundary of TiSi2 (C54), 2.79 per nm²", "note": "The clean boundary has 1.67 fΩ m² in r²SCAN. In r²SCAN and PBEsol and LAK this cell or the clean one lacks the second, refined self-consistent run, so their difference is less sure.", "r²SCAN": 0.24, "PBEsol": 0.23, "LAK": 0.23}, {"member": "Mg in place of Si at the (131) twin boundary of TiSi2 (C54), 2.74 per nm²", "note": "The clean boundary has 1.94 fΩ m² in r²SCAN. In r²SCAN and PBEsol and LAK this cell or the clean one lacks the second, refined self-consistent run, so their difference is less sure.", "r²SCAN": -0.15, "PBEsol": -0.13, "LAK": -0.13}, {"member": "Mg in place of Si at the Σ11 (113)[1-10] symmetric tilt boundary of CoSi2 (fluorite), 2.13 per nm²", "note": "The clean boundary has 1.99 fΩ m² in r²SCAN. In r²SCAN and PBEsol and LAK this cell or the clean one lacks the second, refined self-consistent run, so their difference is less sure.", "r²SCAN": -0.53, "PBEsol": -0.46, "LAK": -0.57}, {"member": "Mg in place of Ti at the (011) twin boundary of TiSi2 (C54), 3.53 per nm²", "note": "The clean boundary has 0.827 fΩ m² in r²SCAN. In r²SCAN and PBEsol and LAK this cell or the clean one lacks the second, refined self-consistent run, so their difference is less sure.", "r²SCAN": 1.44, "PBEsol": 1.54, "LAK": 1.39}, {"member": "Mg in place of Ti at the (113) twin boundary of TiSi2 (C54), 2.79 per nm²", "note": "The clean boundary has 1.67 fΩ m² in r²SCAN. From its start at the searched site the grains slid by 0.1 Å, and neighbours' distances changed by up to 0.8 Å. So the boundary has changed its form, and the added resistance includes that. In r²SCAN and PBEsol and LAK this cell or the clean one lacks the second, refined self-consistent run, so their difference is less sure.", "r²SCAN": 0.57, "PBEsol": 0.57, "LAK": 0.55}, {"member": "Mg in place of Ti at the (131) twin boundary of TiSi2 (C54), 2.74 per nm²", "note": "The clean boundary has 1.94 fΩ m² in r²SCAN. In r²SCAN and PBEsol and LAK this cell or the clean one lacks the second, refined self-consistent run, so their difference is less sure.", "r²SCAN": 0.17, "PBEsol": 0.22, "LAK": 0.13}], "agreement": {"margin": 0.004, "all methods": {"on_each_member's_sign": {"agree": 107, "disagree": 2, "too_close_to_tell": 6}, "on_each_pair's_order": {"agree": 6037, "disagree": 290, "too_close_to_tell": 228}}, "PBEsol against r²SCAN": {"on_each_member's_sign": {"agree": 110, "disagree": 0, "too_close_to_tell": 5}, "on_each_pair's_order": {"agree": 6247, "disagree": 96, "too_close_to_tell": 212}, "mean_difference": -0.0179, "mean_absolute_difference_as_percent_of_the_mean_size": 17.1, "mean_absolute_difference_in_changes_between_members_as_percent_of_their_mean_size": 22.3}, "LAK against r²SCAN": {"on_each_member's_sign": {"agree": 107, "disagree": 2, "too_close_to_tell": 6}, "on_each_pair's_order": {"agree": 6205, "disagree": 141, "too_close_to_tell": 209}, "mean_difference": 0.0279, "mean_absolute_difference_as_percent_of_the_mean_size": 23.2, "mean_absolute_difference_in_changes_between_members_as_percent_of_their_mean_size": 30.7}, "PBEsol+SOC against r²SCAN": {"on_each_member's_sign": {"agree": 13, "disagree": 1}, "on_each_pair's_order": {"agree": 82, "disagree": 7, "too_close_to_tell": 2}, "mean_difference": 0.00457, "mean_absolute_difference_as_percent_of_the_mean_size": 16.3, "mean_absolute_difference_in_changes_between_members_as_percent_of_their_mean_size": 32.2}}}, {"quantity": "the added resistance, in % of the clean boundary's", "methods_and_checks": [{"for": ["Mg at the Σ11 (113)[1-10] symmetric tilt boundary of Cu (fcc), 3.14 per nm²", "Mg at the Σ11 (332)[1-10] symmetric tilt boundary of Cu (fcc), 3.34 per nm²", "Mg at the Σ13 (320)[001] symmetric tilt boundary of Cu (fcc), 4.34 per nm²", "Mg at the Σ13 (431)[-111] symmetric tilt boundary of Cu (fcc), 3.07 per nm²", "Mg at the Σ13 (510)[001] symmetric tilt boundary of Cu (fcc), 3.07 per nm²", "Mg at the Σ17 (410)[001] symmetric tilt boundary of Cu (fcc), 3.79 per nm²", "Mg at the Σ19 (331)[1-10] symmetric tilt boundary of Cu (fcc), 3.59 per nm²", "Mg at the Σ27 (115)[1-10] symmetric tilt boundary of Cu (fcc), 3.01 per nm²", "Mg at the Σ3 (111)[1-10] symmetric tilt boundary of Cu (fcc), 3.01 per nm²", "Mg at the Σ3 (112)[1-10] symmetric tilt boundary of Cu (fcc), 3.19 per nm²", "Mg at the Σ5 (001) twist boundary of Cu (fcc), 3.13 per nm²", "Mg at the Σ5 (210)[001] symmetric tilt boundary of Cu (fcc), 3.5 per nm²", "Mg at the Σ5 (310)[001] symmetric tilt boundary of Cu (fcc), 2.47 per nm²", "Mg at the Σ7 (111) twist boundary of Cu (fcc), 2.58 per nm²", "Mg at the Σ7 (321)[-111] symmetric tilt boundary of Cu (fcc), 4.18 per nm²", "Mg at the Σ9 (114)[1-10] symmetric tilt boundary of Cu (fcc), 3.69 per nm²", "Mg at the Σ9 (221)[1-10] symmetric tilt boundary of Cu (fcc), 2.61 per nm²", "Mg at the (10-11)[1-210] symmetric tilt boundary of Ru (hcp), 2.53 per nm²", "Mg at the (10-12)[1-210] symmetric tilt boundary of Ru (hcp), 2.92 per nm²", "Mg at the (10-13)[1-210] symmetric tilt boundary of Ru (hcp), 2.25 per nm²", "Mg at the (11-21)[1-100] symmetric tilt boundary of Ru (hcp), 2.39 per nm²", "Mg at the (11-22)[1-100] symmetric tilt boundary of Ru (hcp), 4.23 per nm²", "Mg at the (11-23)[1-100] symmetric tilt boundary of Ru (hcp), 3.63 per nm²", "Mg at the (11-24)[1-100] symmetric tilt boundary of Ru (hcp), 3.1 per nm²", "Mg at the (20-21)[1-210] symmetric tilt boundary of Ru (hcp), 4.18 per nm²", "Mg at the (21-31) twin boundary of Ru (hcp), 3.21 per nm²", "Mg at the Σ11 (113)[1-10] symmetric tilt boundary of Al (fcc), 2.52 per nm²", "Mg at the Σ11 (113)[1-10] symmetric tilt boundary of Mo (bcc), 3.04 per nm²", "Mg at the Σ11 (113)[1-10] symmetric tilt boundary of Rh (fcc), 2.78 per nm²", "Mg at the Σ11 (332)[1-10] symmetric tilt boundary of Al (fcc), 2.67 per nm²", "Mg at the Σ11 (332)[1-10] symmetric tilt boundary of Mo (bcc), 4.3 per nm²", "Mg at the Σ13 (431)[-111] symmetric tilt boundary of Mo (bcc), 3.95 per nm²", "Mg at the Σ13 (510)[001] symmetric tilt boundary of Al (fcc), 2.46 per nm²", "Mg at the Σ13 (510)[001] symmetric tilt boundary of Mo (bcc), 3.95 per nm²", "Mg at the Σ17 (530)[001] symmetric tilt boundary of Mo (bcc), 3.46 per nm²", "Mg at the Σ19 (116)[1-10] symmetric tilt boundary of Mo (bcc), 3.27 per nm²", "Mg at the Σ19 (331)[1-10] symmetric tilt boundary of Al (fcc), 2.88 per nm²", "Mg at the Σ3 (110) twist boundary of Mo (bcc), 2.37 per nm²", "Mg at the Σ3 (111)[1-10] symmetric tilt boundary of Al (fcc), 2.89 per nm²", "Mg at the Σ3 (111)[1-10] symmetric tilt boundary of Mo (bcc), 2.91 per nm²", "Mg at the Σ3 (111)[1-10] symmetric tilt boundary of Rh (fcc), 3.2 per nm²", "Mg at the Σ3 (112)[1-10] symmetric tilt boundary of Al (fcc), 2.56 per nm²", "Mg at the Σ3 (112)[1-10] symmetric tilt boundary of Mo (bcc), 2.74 per nm²", "Mg at the Σ3 (112)[1-10] symmetric tilt boundary of Rh (fcc), 2.83 per nm²", "Mg at the Σ5 (001) twist boundary of Mo (bcc), 2.01 per nm²", "Mg at the Σ5 (001) twist boundary of Rh (fcc), 2.77 per nm²", "Mg at the Σ5 (210)[001] symmetric tilt boundary of Al (fcc), 2.8 per nm²", "Mg at the Σ5 (210)[001] symmetric tilt boundary of Mo (bcc), 1.13 per nm²", "Mg at the Σ5 (210)[001] symmetric tilt boundary of Rh (fcc), 3.1 per nm²", "Mg at the Σ5 (310)[001] symmetric tilt boundary of Al (fcc), 3.96 per nm²", "Mg at the Σ5 (310)[001] symmetric tilt boundary of Mo (bcc), 3.19 per nm²", "Mg at the Σ5 (310)[001] symmetric tilt boundary of Rh (fcc), 4.38 per nm²", "Mg at the Σ7 (0001) twist boundary of Ru (hcp), 2.26 per nm²", "Mg at the Σ7 (21-30)[0001] symmetric tilt boundary of Ru (hcp), 3.28 per nm²", "Mg at the Σ7 (321)[-111] symmetric tilt boundary of Mo (bcc), 2.69 per nm²", "Mg at the Σ7 (321)[-111] symmetric tilt boundary of Rh (fcc), 3.7 per nm²", "Mg at the Σ9 (114)[1-10] symmetric tilt boundary of Mo (bcc), 2.37 per nm²", "Mg at the Σ9 (114)[1-10] symmetric tilt boundary of Rh (fcc), 3.26 per nm²", "Mg at the Σ9 (221)[1-10] symmetric tilt boundary of Mo (bcc), 3.36 per nm²", "Mg at the Σ9 (221)[1-10] symmetric tilt boundary of Rh (fcc), 2.31 per nm²", "Mg in place of Al at the (101)[010] symmetric tilt boundary of CuAl2 (θ phase), 4.34 per nm²", "Mg in place of Al at the (112)[1-10] symmetric tilt boundary of CuAl2 (θ phase), 1.21 per nm²", "Mg in place of Al at the (211) twin boundary of CuAl2 (θ phase), 2.71 per nm²", "Mg in place of Al at the Σ11 (113)[1-10] symmetric tilt boundary of Al3Sc (L12), 1.81 per nm²", "Mg in place of Al at the Σ3 (111)[1-10] symmetric tilt boundary of NiAl (CsCl type), 3.52 per nm²", "Mg in place of Al at the Σ3 (111)[1-10] symmetric tilt boundary of RuAl (CsCl type), 3.24 per nm²", "Mg in place of Al at the Σ3 (112)[1-10] symmetric tilt boundary of NiAl (CsCl type), 2.49 per nm²", "Mg in place of Al at the Σ3 (112)[1-10] symmetric tilt boundary of RuAl (CsCl type), 2.29 per nm²", "Mg in place of Al at the Σ5 (210)[001] symmetric tilt boundary of Al3Sc (L12), 2.68 per nm²", "Mg in place of Al at the Σ5 (310)[001] symmetric tilt boundary of Al3Sc (L12), 1.89 per nm²", "Mg in place of Al at the Σ5 (310)[001] symmetric tilt boundary of CuAl2 (θ phase), 2.2 per nm²", "Mg in place of Al at the Σ5 (310)[001] symmetric tilt boundary of NiAl (CsCl type), 3.86 per nm²", "Mg in place of Al at the Σ5 (310)[001] symmetric tilt boundary of RuAl (CsCl type), 3.55 per nm²", "Mg in place of Co at the Σ11 (113)[1-10] symmetric tilt boundary of CoSi2 (fluorite), 2.13 per nm²", "Mg in place of Cu at the (101)[010] symmetric tilt boundary of CuAl2 (θ phase), 4.34 per nm²", "Mg in place of Cu at the (112)[1-10] symmetric tilt boundary of CuAl2 (θ phase), 1.21 per nm²", "Mg in place of Cu at the (211) twin boundary of CuAl2 (θ phase), 2.71 per nm²", "Mg in place of Cu at the Σ5 (310)[001] symmetric tilt boundary of CuAl2 (θ phase), 2.2 per nm²", "Mg in place of Mo at the (112)[1-10] symmetric tilt boundary of MoSi2 (C11b), 2.44 per nm²", "Mg in place of Ni at the (011) twin boundary of NiSi (MnP type), 3.01 per nm²", "Mg in place of Ni at the (110) twin boundary of NiSi (MnP type), 2.94 per nm²", "Mg in place of Ni at the Σ3 (111)[1-10] symmetric tilt boundary of NiAl (CsCl type), 3.52 per nm²", "Mg in place of Ni at the Σ3 (112)[1-10] symmetric tilt boundary of NiAl (CsCl type), 2.49 per nm²", "Mg in place of Ni at the Σ5 (310)[001] symmetric tilt boundary of NiAl (CsCl type), 3.86 per nm²", "Mg in place of Ni at the Σ9 (221)[1-10] symmetric tilt boundary of NiAl (CsCl type), 4.06 per nm²", "Mg in place of Ru at the Σ3 (111)[1-10] symmetric tilt boundary of RuAl (CsCl type), 3.24 per nm²", "Mg in place of Ru at the Σ3 (112)[1-10] symmetric tilt boundary of RuAl (CsCl type), 2.29 per nm²", "Mg in place of Ru at the Σ5 (310)[001] symmetric tilt boundary of RuAl (CsCl type), 3.55 per nm²", "Mg in place of Sc at the Σ11 (113)[1-10] symmetric tilt boundary of Al3Sc (L12), 1.81 per nm²", "Mg in place of Sc at the Σ5 (210)[001] symmetric tilt boundary of Al3Sc (L12), 2.68 per nm²", "Mg in place of Sc at the Σ5 (310)[001] symmetric tilt boundary of Al3Sc (L12), 1.89 per nm²", "Mg in place of Si at the (011) twin boundary of NiSi (MnP type), 3.01 per nm²", "Mg in place of Si at the (011) twin boundary of TiSi2 (C54), 3.53 per nm²", "Mg in place of Si at the (110) twin boundary of NiSi (MnP type), 2.94 per nm²", "Mg in place of Si at the (112)[1-10] symmetric tilt boundary of MoSi2 (C11b), 1.22 per nm²", "Mg in place of Si at the (113) twin boundary of TiSi2 (C54), 2.79 per nm²", "Mg in place of Si at the (131) twin boundary of TiSi2 (C54), 2.74 per nm²", "Mg in place of Si at the Σ11 (113)[1-10] symmetric tilt boundary of CoSi2 (fluorite), 2.13 per nm²", "Mg in place of Ti at the (011) twin boundary of TiSi2 (C54), 3.53 per nm²", "Mg in place of Ti at the (113) twin boundary of TiSi2 (C54), 2.79 per nm²", "Mg in place of Ti at the (131) twin boundary of TiSi2 (C54), 2.74 per nm²"], "about": "Landauer transmission from plane-wave DFT, in r²SCAN, PBEsol and LAK (the meta-GGA of Lebeda, Aschebrock and Kümmel), across one flat, ordered boundary that r²SCAN relaxed from potentials' proposals. The resistance leaves out the perfect crystals' ballistic one. We found no usable measurement of what a known amount of an impurity adds to a boundary's resistance. On elemental metals' clean boundaries this method missed its lab check, as in earlier studies, since real polycrystals resisted up to several times as much. The guests are an ordered array, relaxed from the lowest site that a dilute search found."}, {"for": ["Mg at the Σ11 (113)[1-10] symmetric tilt boundary of Ir (fcc), 2.72 per nm²", "Mg at the Σ3 (111)[1-10] symmetric tilt boundary of Ir (fcc), 3.12 per nm²", "Mg at the Σ3 (111)[1-10] symmetric tilt boundary of W (bcc), 2.87 per nm²", "Mg at the Σ3 (112)[1-10] symmetric tilt boundary of Ir (fcc), 2.76 per nm²", "Mg at the Σ3 (112)[1-10] symmetric tilt boundary of W (bcc), 2.71 per nm²", "Mg at the Σ5 (001) twist boundary of Ir (fcc), 2.71 per nm²", "Mg at the Σ5 (210)[001] symmetric tilt boundary of Ir (fcc), 3.03 per nm²", "Mg at the Σ5 (210)[001] symmetric tilt boundary of W (bcc), 1.11 per nm²", "Mg at the Σ5 (310)[001] symmetric tilt boundary of Ir (fcc), 4.28 per nm²", "Mg at the Σ5 (310)[001] symmetric tilt boundary of W (bcc), 3.15 per nm²", "Mg at the Σ7 (321)[-111] symmetric tilt boundary of Ir (fcc), 3.62 per nm²", "Mg at the Σ9 (114)[1-10] symmetric tilt boundary of Ir (fcc), 3.19 per nm²", "Mg at the Σ9 (114)[1-10] symmetric tilt boundary of W (bcc), 2.35 per nm²", "Mg at the Σ9 (221)[1-10] symmetric tilt boundary of Ir (fcc), 2.25 per nm²"], "about": "Landauer transmission from plane-wave DFT, in r²SCAN, PBEsol, LAK (the meta-GGA of Lebeda, Aschebrock and Kümmel) and PBEsol+SOC (with spin–orbit coupling), across one flat, ordered boundary that r²SCAN relaxed from potentials' proposals. The resistance leaves out the perfect crystals' ballistic one. We found no usable measurement of what a known amount of an impurity adds to a boundary's resistance. On elemental metals' clean boundaries this method missed its lab check, as in earlier studies, since real polycrystals resisted up to several times as much. The guests are an ordered array, relaxed from the lowest site that a dilute search found."}], "members": [{"member": "Mg at the Σ11 (113)[1-10] symmetric tilt boundary of Cu (fcc), 3.14 per nm²", "note": "The clean boundary has 0.065 fΩ m² in r²SCAN. In r²SCAN and PBEsol and LAK this cell or the clean one lacks the second, refined self-consistent run, so their difference is less sure.", "r²SCAN": 45.0, "PBEsol": 44.0, "LAK": 41.0}, {"member": "Mg at the Σ11 (332)[1-10] symmetric tilt boundary of Cu (fcc), 3.34 per nm²", "note": "The clean boundary has 0.183 fΩ m² in r²SCAN. In r²SCAN and PBEsol and LAK this cell or the clean one lacks the second, refined self-consistent run, so their difference is less sure.", "r²SCAN": -1.0, "PBEsol": -3.0, "LAK": -1.0}, {"member": "Mg at the Σ13 (320)[001] symmetric tilt boundary of Cu (fcc), 4.34 per nm²", "note": "The clean boundary has 0.117 fΩ m² in r²SCAN. In r²SCAN and PBEsol and LAK this cell or the clean one lacks the second, refined self-consistent run, so their difference is less sure.", "r²SCAN": 38.0, "PBEsol": 39.0, "LAK": 32.0}, {"member": "Mg at the Σ13 (431)[-111] symmetric tilt boundary of Cu (fcc), 3.07 per nm²", "note": "The clean boundary has 0.141 fΩ m² in r²SCAN. In r²SCAN and PBEsol and LAK this cell or the clean one lacks the second, refined self-consistent run, so their difference is less sure.", "r²SCAN": 1.0, "PBEsol": 0.0, "LAK": 0.0}, {"member": "Mg at the Σ13 (510)[001] symmetric tilt boundary of Cu (fcc), 3.07 per nm²", "note": "The clean boundary has 0.112 fΩ m² in r²SCAN. In r²SCAN and PBEsol and LAK this cell or the clean one lacks the second, refined self-consistent run, so their difference is less sure.", "r²SCAN": 13.0, "PBEsol": 12.0, "LAK": 13.0}, {"member": "Mg at the Σ17 (410)[001] symmetric tilt boundary of Cu (fcc), 3.79 per nm²", "note": "The clean boundary has 0.129 fΩ m² in r²SCAN. In r²SCAN and PBEsol and LAK this cell or the clean one lacks the second, refined self-consistent run, so their difference is less sure.", "r²SCAN": 7.0, "PBEsol": 6.0, "LAK": 5.0}, {"member": "Mg at the Σ19 (331)[1-10] symmetric tilt boundary of Cu (fcc), 3.59 per nm²", "note": "The clean boundary has 0.255 fΩ m² in r²SCAN. In r²SCAN and PBEsol and LAK this cell or the clean one lacks the second, refined self-consistent run, so their difference is less sure.", "r²SCAN": -8.0, "PBEsol": -9.0, "LAK": -8.0}, {"member": "Mg at the Σ27 (115)[1-10] symmetric tilt boundary of Cu (fcc), 3.01 per nm²", "note": "The clean boundary has 0.121 fΩ m² in r²SCAN. The bicrystal in which it was searched was distorted even in its grains' middles, so thicker grains may have another form. In r²SCAN and PBEsol and LAK this cell or the clean one lacks the second, refined self-consistent run, so their difference is less sure.", "r²SCAN": 20.0, "PBEsol": 17.0, "LAK": 22.0}, {"member": "Mg at the Σ3 (111)[1-10] symmetric tilt boundary of Cu (fcc), 3.01 per nm²", "note": "The clean boundary has 0.0251 fΩ m² in r²SCAN. In r²SCAN the guest hardly binds to this boundary, if at all, so it wouldn't gather there. Its site lies 0.0 Å from the plane. In r²SCAN and PBEsol and LAK this cell or the clean one lacks the second, refined self-consistent run, so their difference is less sure.", "r²SCAN": 68.0, "PBEsol": 60.0, "LAK": 62.0}, {"member": "Mg at the Σ3 (112)[1-10] symmetric tilt boundary of Cu (fcc), 3.19 per nm²", "note": "The clean boundary has 0.105 fΩ m² in r²SCAN. In r²SCAN and PBEsol and LAK this cell or the clean one lacks the second, refined self-consistent run, so their difference is less sure.", "r²SCAN": 44.0, "PBEsol": 44.0, "LAK": 42.0}, {"member": "Mg at the Σ5 (001) twist boundary of Cu (fcc), 3.13 per nm²", "note": "The clean boundary has 0.158 fΩ m² in r²SCAN. In r²SCAN and PBEsol and LAK this cell or the clean one lacks the second, refined self-consistent run, so their difference is less sure.", "r²SCAN": 17.0, "PBEsol": 16.0, "LAK": 17.0}, {"member": "Mg at the Σ5 (210)[001] symmetric tilt boundary of Cu (fcc), 3.5 per nm²", "note": "The clean boundary has 0.141 fΩ m² in r²SCAN. In r²SCAN and PBEsol and LAK this cell or the clean one lacks the second, refined self-consistent run, so their difference is less sure.", "r²SCAN": 30.0, "PBEsol": 30.0, "LAK": 26.0}, {"member": "Mg at the Σ5 (310)[001] symmetric tilt boundary of Cu (fcc), 2.47 per nm²", "note": "The clean boundary has 0.153 fΩ m² in r²SCAN. In r²SCAN and PBEsol and LAK this cell or the clean one lacks the second, refined self-consistent run, so their difference is less sure.", "r²SCAN": -1.0, "PBEsol": -1.0, "LAK": -3.0}, {"member": "Mg at the Σ7 (111) twist boundary of Cu (fcc), 2.58 per nm²", "note": "The clean boundary has 0.104 fΩ m² in r²SCAN. From its start at the searched site the grains slid by 0.4 Å, and neighbours' distances changed by up to 2.1 Å. So the boundary has changed its form, and the added resistance includes that. In r²SCAN and PBEsol and LAK this cell or the clean one lacks the second, refined self-consistent run, so their difference is less sure.", "r²SCAN": 8.0, "PBEsol": 5.0, "LAK": 8.0}, {"member": "Mg at the Σ7 (321)[-111] symmetric tilt boundary of Cu (fcc), 4.18 per nm²", "note": "The clean boundary has 0.157 fΩ m² in r²SCAN. From its start at the searched site the grains slid by 0.4 Å, and neighbours' distances changed by up to 0.3 Å. So the boundary has changed its form, and the added resistance includes that. In r²SCAN and PBEsol and LAK this cell or the clean one lacks the second, refined self-consistent run, so their difference is less sure.", "r²SCAN": -4.0, "PBEsol": -5.0, "LAK": -5.0}, {"member": "Mg at the Σ9 (114)[1-10] symmetric tilt boundary of Cu (fcc), 3.69 per nm²", "note": "The clean boundary has 0.118 fΩ m² in r²SCAN. Few or none of the search's random starts led straight to this form, so a lower one may well exist. In r²SCAN and PBEsol and LAK this cell or the clean one lacks the second, refined self-consistent run, so their difference is less sure.", "r²SCAN": 15.0, "PBEsol": 12.0, "LAK": 15.0}, {"member": "Mg at the Σ9 (221)[1-10] symmetric tilt boundary of Cu (fcc), 2.61 per nm²", "note": "The clean boundary has 0.25 fΩ m² in r²SCAN. In r²SCAN and PBEsol and LAK this cell or the clean one lacks the second, refined self-consistent run, so their difference is less sure.", "r²SCAN": -6.0, "PBEsol": -6.0, "LAK": -7.0}, {"member": "Mg at the (10-11)[1-210] symmetric tilt boundary of Ru (hcp), 2.53 per nm²", "note": "The clean boundary has 0.284 fΩ m² in r²SCAN. In r²SCAN and PBEsol and LAK this cell or the clean one lacks the second, refined self-consistent run, so their difference is less sure.", "r²SCAN": 106.0, "PBEsol": 108.0, "LAK": 105.0}, {"member": "Mg at the (10-12)[1-210] symmetric tilt boundary of Ru (hcp), 2.92 per nm²", "note": "The clean boundary has 0.544 fΩ m² in r²SCAN. In r²SCAN and PBEsol and LAK this cell or the clean one lacks the second, refined self-consistent run, so their difference is less sure. In the transmission's longer slab r²SCAN leaves a force of 0.11 eV/Å on a relaxed atom.", "r²SCAN": 14.0, "PBEsol": 14.0, "LAK": 13.0}, {"member": "Mg at the (10-13)[1-210] symmetric tilt boundary of Ru (hcp), 2.25 per nm²", "note": "The clean boundary has 0.319 fΩ m² in r²SCAN. In r²SCAN and PBEsol and LAK this cell or the clean one lacks the second, refined self-consistent run, so their difference is less sure. In the transmission's longer slab r²SCAN leaves a force of 0.13 eV/Å on a relaxed atom.", "r²SCAN": 60.0, "PBEsol": 59.0, "LAK": 61.0}, {"member": "Mg at the (11-21)[1-100] symmetric tilt boundary of Ru (hcp), 2.39 per nm²", "note": "The clean boundary has 0.396 fΩ m² in r²SCAN. In r²SCAN and PBEsol and LAK this cell or the clean one lacks the second, refined self-consistent run, so their difference is less sure.", "r²SCAN": 47.0, "PBEsol": 47.0, "LAK": 47.0}, {"member": "Mg at the (11-22)[1-100] symmetric tilt boundary of Ru (hcp), 4.23 per nm²", "note": "The clean boundary has 0.392 fΩ m² in r²SCAN. In r²SCAN and PBEsol and LAK this cell or the clean one lacks the second, refined self-consistent run, so their difference is less sure.", "r²SCAN": 65.0, "PBEsol": 65.0, "LAK": 64.0}, {"member": "Mg at the (11-23)[1-100] symmetric tilt boundary of Ru (hcp), 3.63 per nm²", "note": "The clean boundary has 0.649 fΩ m² in r²SCAN. In r²SCAN and PBEsol and LAK this cell or the clean one lacks the second, refined self-consistent run, so their difference is less sure. In the transmission's longer slab r²SCAN leaves a force of 0.12 eV/Å on a relaxed atom.", "r²SCAN": 10.0, "PBEsol": 10.0, "LAK": 12.0}, {"member": "Mg at the (11-24)[1-100] symmetric tilt boundary of Ru (hcp), 3.1 per nm²", "note": "The clean boundary has 0.743 fΩ m² in r²SCAN. In r²SCAN and PBEsol and LAK this cell or the clean one lacks the second, refined self-consistent run, so their difference is less sure. In the transmission's longer slab r²SCAN leaves a force of 0.17 eV/Å on a relaxed atom.", "r²SCAN": -4.0, "PBEsol": -4.0, "LAK": -3.0}, {"member": "Mg at the (20-21)[1-210] symmetric tilt boundary of Ru (hcp), 4.18 per nm²", "note": "The clean boundary has 0.466 fΩ m² in r²SCAN. In r²SCAN and PBEsol and LAK this cell or the clean one lacks the second, refined self-consistent run, so their difference is less sure. In the transmission's longer slab r²SCAN leaves a force of 0.17 eV/Å on a relaxed atom.", "r²SCAN": 71.0, "PBEsol": 69.0, "LAK": 72.0}, {"member": "Mg at the (21-31) twin boundary of Ru (hcp), 3.21 per nm²", "note": "The clean boundary has 0.767 fΩ m² in r²SCAN. From its start at the searched site the grains slid by 0.4 Å, and neighbours' distances changed by up to 0.3 Å. So the boundary has changed its form, and the added resistance includes that. In r²SCAN and PBEsol and LAK this cell or the clean one lacks the second, refined self-consistent run, so their difference is less sure.", "r²SCAN": 26.0, "PBEsol": 25.0, "LAK": 27.0}, {"member": "Mg at the Σ11 (113)[1-10] symmetric tilt boundary of Al (fcc), 2.52 per nm²", "note": "The clean boundary has 0.347 fΩ m² in r²SCAN. In r²SCAN and PBEsol and LAK this cell or the clean one lacks the second, refined self-consistent run, so their difference is less sure.", "r²SCAN": 12.0, "PBEsol": 16.0, "LAK": 10.0}, {"member": "Mg at the Σ11 (113)[1-10] symmetric tilt boundary of Ir (fcc), 2.72 per nm²", "note": "The clean boundary has 0.284 fΩ m² in r²SCAN. In r²SCAN and PBEsol and LAK and PBEsol+SOC this cell or the clean one lacks the second, refined self-consistent run, so their difference is less sure.", "r²SCAN": 114.0, "PBEsol": 112.0, "LAK": 114.0, "PBEsol+SOC": 90.0}, {"member": "Mg at the Σ11 (113)[1-10] symmetric tilt boundary of Mo (bcc), 3.04 per nm²", "note": "The clean boundary has 0.858 fΩ m² in r²SCAN. In r²SCAN and PBEsol and LAK this cell or the clean one lacks the second, refined self-consistent run, so their difference is less sure. In the transmission's longer slab r²SCAN leaves a force of 0.16 eV/Å on a relaxed atom.", "r²SCAN": 24.0, "PBEsol": 22.0, "LAK": 27.0}, {"member": "Mg at the Σ11 (113)[1-10] symmetric tilt boundary of Rh (fcc), 2.78 per nm²", "note": "The clean boundary has 0.194 fΩ m² in r²SCAN. In r²SCAN and PBEsol and LAK this cell or the clean one lacks the second, refined self-consistent run, so their difference is less sure.", "r²SCAN": 101.0, "PBEsol": 100.0, "LAK": 102.0}, {"member": "Mg at the Σ11 (332)[1-10] symmetric tilt boundary of Al (fcc), 2.67 per nm²", "note": "The clean boundary has 0.367 fΩ m² in r²SCAN. In r²SCAN and PBEsol and LAK this cell or the clean one lacks the second, refined self-consistent run, so their difference is less sure.", "r²SCAN": 1.0, "PBEsol": 2.0, "LAK": 0.0}, {"member": "Mg at the Σ11 (332)[1-10] symmetric tilt boundary of Mo (bcc), 4.3 per nm²", "note": "The clean boundary has 0.914 fΩ m² in r²SCAN. From its start at the searched site the grains slid by 0.7 Å, and neighbours' distances changed by up to 0.5 Å. So the boundary has changed its form, and the added resistance includes that. In r²SCAN and PBEsol and LAK this cell or the clean one lacks the second, refined self-consistent run, so their difference is less sure. In the transmission's longer slab r²SCAN leaves a force of 0.14 eV/Å on a relaxed atom.", "r²SCAN": -2.0, "PBEsol": -3.0, "LAK": -1.0}, {"member": "Mg at the Σ13 (431)[-111] symmetric tilt boundary of Mo (bcc), 3.95 per nm²", "note": "The clean boundary has 0.811 fΩ m² in r²SCAN. In r²SCAN and PBEsol and LAK this cell or the clean one lacks the second, refined self-consistent run, so their difference is less sure. In the transmission's longer slab r²SCAN leaves a force of 0.12 eV/Å on a relaxed atom.", "r²SCAN": 23.0, "PBEsol": 24.0, "LAK": 21.0}, {"member": "Mg at the Σ13 (510)[001] symmetric tilt boundary of Al (fcc), 2.46 per nm²", "note": "The clean boundary has 0.298 fΩ m² in r²SCAN. In r²SCAN and PBEsol and LAK this cell or the clean one lacks the second, refined self-consistent run, so their difference is less sure.", "r²SCAN": 8.0, "PBEsol": 10.0, "LAK": 8.0}, {"member": "Mg at the Σ13 (510)[001] symmetric tilt boundary of Mo (bcc), 3.95 per nm²", "note": "The clean boundary has 0.588 fΩ m² in r²SCAN. In r²SCAN and PBEsol and LAK this cell or the clean one lacks the second, refined self-consistent run, so their difference is less sure.", "r²SCAN": 70.0, "PBEsol": 72.0, "LAK": 69.0}, {"member": "Mg at the Σ17 (530)[001] symmetric tilt boundary of Mo (bcc), 3.46 per nm²", "note": "The clean boundary has 0.861 fΩ m² in r²SCAN. In r²SCAN and PBEsol and LAK this cell or the clean one lacks the second, refined self-consistent run, so their difference is less sure.", "r²SCAN": 27.0, "PBEsol": 29.0, "LAK": 23.0}, {"member": "Mg at the Σ19 (116)[1-10] symmetric tilt boundary of Mo (bcc), 3.27 per nm²", "note": "The clean boundary has 0.851 fΩ m² in r²SCAN. In r²SCAN and PBEsol and LAK this cell or the clean one lacks the second, refined self-consistent run, so their difference is less sure.", "r²SCAN": 2.0, "PBEsol": 5.0, "LAK": -1.0}, {"member": "Mg at the Σ19 (331)[1-10] symmetric tilt boundary of Al (fcc), 2.88 per nm²", "note": "The clean boundary has 0.373 fΩ m² in r²SCAN. In r²SCAN and PBEsol and LAK this cell or the clean one lacks the second, refined self-consistent run, so their difference is less sure.", "r²SCAN": 16.0, "PBEsol": 18.0, "LAK": 15.0}, {"member": "Mg at the Σ3 (110) twist boundary of Mo (bcc), 2.37 per nm²", "note": "The clean boundary has 0.76 fΩ m² in r²SCAN. In r²SCAN the guest hardly binds to this boundary, if at all, so it wouldn't gather there. Its site lies 1.2 Å from the plane. In r²SCAN and PBEsol and LAK this cell or the clean one lacks the second, refined self-consistent run, so their difference is less sure.", "r²SCAN": 24.0, "PBEsol": 22.0, "LAK": 26.0}, {"member": "Mg at the Σ3 (111)[1-10] symmetric tilt boundary of Al (fcc), 2.89 per nm²", "note": "The clean boundary has 0.136 fΩ m² in r²SCAN. In r²SCAN the guest hardly binds to this boundary, if at all, so it wouldn't gather there. Its site lies 2.3 Å from the plane. In r²SCAN and PBEsol and LAK this cell or the clean one lacks the second, refined self-consistent run, so their difference is less sure.", "r²SCAN": 13.0, "PBEsol": 14.0, "LAK": 15.0}, {"member": "Mg at the Σ3 (111)[1-10] symmetric tilt boundary of Ir (fcc), 3.12 per nm²", "note": "The clean boundary has 0.0979 fΩ m² in r²SCAN. In r²SCAN and PBEsol and LAK and PBEsol+SOC this cell or the clean one lacks the second, refined self-consistent run, so their difference is less sure.", "r²SCAN": 293.0, "PBEsol": 293.0, "LAK": 297.0, "PBEsol+SOC": 206.0}, {"member": "Mg at the Σ3 (111)[1-10] symmetric tilt boundary of Mo (bcc), 2.91 per nm²", "note": "The clean boundary has 0.787 fΩ m² in r²SCAN. The methods differ by more than twofold on what the guest adds, so its size is unsettled. In r²SCAN and PBEsol and LAK this cell or the clean one lacks the second, refined self-consistent run, so their difference is less sure.", "r²SCAN": 17.0, "PBEsol": 13.0, "LAK": 25.0}, {"member": "Mg at the Σ3 (111)[1-10] symmetric tilt boundary of Rh (fcc), 3.2 per nm²", "note": "The clean boundary has 0.0737 fΩ m² in r²SCAN. In r²SCAN and PBEsol and LAK this cell or the clean one lacks the second, refined self-consistent run, so their difference is less sure.", "r²SCAN": 300.0, "PBEsol": 283.0, "LAK": 331.0}, {"member": "Mg at the Σ3 (111)[1-10] symmetric tilt boundary of W (bcc), 2.87 per nm²", "note": "The clean boundary has 1.47 fΩ m² in r²SCAN. The methods differ by more than twofold on what the guest adds, so its size is unsettled. In r²SCAN and PBEsol and LAK and PBEsol+SOC this cell or the clean one lacks the second, refined self-consistent run, so their difference is less sure.", "r²SCAN": -1.0, "PBEsol": -7.0, "LAK": 13.0, "PBEsol+SOC": 9.0}, {"member": "Mg at the Σ3 (112)[1-10] symmetric tilt boundary of Al (fcc), 2.56 per nm²", "note": "The clean boundary has 0.339 fΩ m² in r²SCAN. From its start at the searched site the grains slid by 0.3 Å, and neighbours' distances changed by up to 1.2 Å. So the boundary has changed its form, and the added resistance includes that. In r²SCAN and PBEsol and LAK this cell or the clean one lacks the second, refined self-consistent run, so their difference is less sure.", "r²SCAN": 2.0, "PBEsol": 5.0, "LAK": 1.0}, {"member": "Mg at the Σ3 (112)[1-10] symmetric tilt boundary of Ir (fcc), 2.76 per nm²", "note": "The clean boundary has 0.575 fΩ m² in r²SCAN. In r²SCAN and PBEsol and LAK and PBEsol+SOC this cell or the clean one lacks the second, refined self-consistent run, so their difference is less sure. In the transmission's longer slab r²SCAN leaves a force of 0.11 eV/Å on a relaxed atom.", "r²SCAN": 18.0, "PBEsol": 19.0, "LAK": 17.0, "PBEsol+SOC": 22.0}, {"member": "Mg at the Σ3 (112)[1-10] symmetric tilt boundary of Mo (bcc), 2.74 per nm²", "note": "The clean boundary has 0.66 fΩ m² in r²SCAN. In r²SCAN the guest hardly binds to this boundary, if at all, so it wouldn't gather there. Its site lies 1.4 Å from the plane. In r²SCAN and PBEsol and LAK this cell or the clean one lacks the second, refined self-consistent run, so their difference is less sure. In the transmission's longer slab r²SCAN leaves a force of 0.13 eV/Å on a relaxed atom.", "r²SCAN": 26.0, "PBEsol": 25.0, "LAK": 28.0}, {"member": "Mg at the Σ3 (112)[1-10] symmetric tilt boundary of Rh (fcc), 2.83 per nm²", "note": "The clean boundary has 0.368 fΩ m² in r²SCAN. In r²SCAN and PBEsol and LAK this cell or the clean one lacks the second, refined self-consistent run, so their difference is less sure.", "r²SCAN": 30.0, "PBEsol": 27.0, "LAK": 33.0}, {"member": "Mg at the Σ3 (112)[1-10] symmetric tilt boundary of W (bcc), 2.71 per nm²", "note": "The clean boundary has 0.996 fΩ m² in r²SCAN. The methods differ by more than twofold on what the guest adds, so its size is unsettled. In r²SCAN and PBEsol and LAK and PBEsol+SOC this cell or the clean one lacks the second, refined self-consistent run, so their difference is less sure. In the transmission's longer slab r²SCAN leaves a force of 0.11 eV/Å on a relaxed atom.", "r²SCAN": 45.0, "PBEsol": 37.0, "LAK": 66.0, "PBEsol+SOC": 31.0}, {"member": "Mg at the Σ5 (001) twist boundary of Ir (fcc), 2.71 per nm²", "note": "The clean boundary has 0.604 fΩ m² in r²SCAN. In r²SCAN and PBEsol and LAK and PBEsol+SOC this cell or the clean one lacks the second, refined self-consistent run, so their difference is less sure.", "r²SCAN": 37.0, "PBEsol": 34.0, "LAK": 40.0, "PBEsol+SOC": 33.0}, {"member": "Mg at the Σ5 (001) twist boundary of Mo (bcc), 2.01 per nm²", "note": "The clean boundary has 1.12 fΩ m² in r²SCAN. In r²SCAN and PBEsol and LAK this cell or the clean one lacks the second, refined self-consistent run, so their difference is less sure. In the transmission's longer slab r²SCAN leaves a force of 0.12 eV/Å on a relaxed atom.", "r²SCAN": 2.0, "PBEsol": 2.0, "LAK": 1.0}, {"member": "Mg at the Σ5 (001) twist boundary of Rh (fcc), 2.77 per nm²", "note": "The clean boundary has 0.398 fΩ m² in r²SCAN. In r²SCAN and PBEsol and LAK this cell or the clean one lacks the second, refined self-consistent run, so their difference is less sure.", "r²SCAN": 33.0, "PBEsol": 30.0, "LAK": 37.0}, {"member": "Mg at the Σ5 (210)[001] symmetric tilt boundary of Al (fcc), 2.8 per nm²", "note": "The clean boundary has 0.437 fΩ m² in r²SCAN. In r²SCAN and PBEsol and LAK this cell or the clean one lacks the second, refined self-consistent run, so their difference is less sure.", "r²SCAN": 27.0, "PBEsol": 28.0, "LAK": 27.0}, {"member": "Mg at the Σ5 (210)[001] symmetric tilt boundary of Ir (fcc), 3.03 per nm²", "note": "The clean boundary has 0.456 fΩ m² in r²SCAN. In r²SCAN and PBEsol and LAK and PBEsol+SOC this cell or the clean one lacks the second, refined self-consistent run, so their difference is less sure.", "r²SCAN": 44.0, "PBEsol": 42.0, "LAK": 43.0, "PBEsol+SOC": 40.0}, {"member": "Mg at the Σ5 (210)[001] symmetric tilt boundary of Mo (bcc), 1.13 per nm²", "note": "The clean boundary has 0.946 fΩ m² in r²SCAN. In r²SCAN and PBEsol and LAK this cell or the clean one lacks the second, refined self-consistent run, so their difference is less sure.", "r²SCAN": 5.0, "PBEsol": 5.0, "LAK": 6.0}, {"member": "Mg at the Σ5 (210)[001] symmetric tilt boundary of Rh (fcc), 3.1 per nm²", "note": "The clean boundary has 0.309 fΩ m² in r²SCAN. In r²SCAN and PBEsol and LAK this cell or the clean one lacks the second, refined self-consistent run, so their difference is less sure. In the transmission's longer slab r²SCAN leaves a force of 0.11 eV/Å on a relaxed atom.", "r²SCAN": 50.0, "PBEsol": 47.0, "LAK": 52.0}, {"member": "Mg at the Σ5 (210)[001] symmetric tilt boundary of W (bcc), 1.11 per nm²", "note": "The clean boundary has 1.41 fΩ m² in r²SCAN. In r²SCAN and PBEsol and LAK and PBEsol+SOC this cell or the clean one lacks the second, refined self-consistent run, so their difference is less sure. In the transmission's longer slab r²SCAN leaves a force of 0.14 eV/Å on a relaxed atom.", "r²SCAN": 8.0, "PBEsol": 6.0, "LAK": 11.0, "PBEsol+SOC": 7.0}, {"member": "Mg at the Σ5 (310)[001] symmetric tilt boundary of Al (fcc), 3.96 per nm²", "note": "The clean boundary has 0.345 fΩ m² in r²SCAN. In r²SCAN and PBEsol and LAK this cell or the clean one lacks the second, refined self-consistent run, so their difference is less sure.", "r²SCAN": 33.0, "PBEsol": 34.0, "LAK": 34.0}, {"member": "Mg at the Σ5 (310)[001] symmetric tilt boundary of Ir (fcc), 4.28 per nm²", "note": "The clean boundary has 0.789 fΩ m² in r²SCAN. From its start at the searched site the grains slid by 0.6 Å, and neighbours' distances changed by up to 0.4 Å. So the boundary has changed its form, and the added resistance includes that. In r²SCAN and PBEsol and LAK and PBEsol+SOC this cell or the clean one lacks the second, refined self-consistent run, so their difference is less sure. In the transmission's longer slab r²SCAN leaves a force of 0.11 eV/Å on a relaxed atom.", "r²SCAN": -6.0, "PBEsol": -8.0, "LAK": -6.0, "PBEsol+SOC": -5.0}, {"member": "Mg at the Σ5 (310)[001] symmetric tilt boundary of Mo (bcc), 3.19 per nm²", "note": "The clean boundary has 0.668 fΩ m² in r²SCAN. In r²SCAN and PBEsol and LAK this cell or the clean one lacks the second, refined self-consistent run, so their difference is less sure.", "r²SCAN": 53.0, "PBEsol": 53.0, "LAK": 54.0}, {"member": "Mg at the Σ5 (310)[001] symmetric tilt boundary of Rh (fcc), 4.38 per nm²", "note": "The clean boundary has 0.525 fΩ m² in r²SCAN. From its start at the searched site the grains slid by 0.6 Å, and neighbours' distances changed by up to 0.4 Å. So the boundary has changed its form, and the added resistance includes that. In r²SCAN and PBEsol and LAK this cell or the clean one lacks the second, refined self-consistent run, so their difference is less sure. In the transmission's longer slab r²SCAN leaves a force of 0.13 eV/Å on a relaxed atom.", "r²SCAN": 4.0, "PBEsol": 2.0, "LAK": 8.0}, {"member": "Mg at the Σ5 (310)[001] symmetric tilt boundary of W (bcc), 3.15 per nm²", "note": "The clean boundary has 1.13 fΩ m² in r²SCAN. In r²SCAN and PBEsol and LAK and PBEsol+SOC this cell or the clean one lacks the second, refined self-consistent run, so their difference is less sure.", "r²SCAN": 46.0, "PBEsol": 47.0, "LAK": 61.0, "PBEsol+SOC": 48.0}, {"member": "Mg at the Σ7 (0001) twist boundary of Ru (hcp), 2.26 per nm²", "note": "The clean boundary has 0.627 fΩ m² in r²SCAN. In r²SCAN and PBEsol and LAK this cell or the clean one lacks the second, refined self-consistent run, so their difference is less sure.", "r²SCAN": 32.0, "PBEsol": 33.0, "LAK": 33.0}, {"member": "Mg at the Σ7 (21-30)[0001] symmetric tilt boundary of Ru (hcp), 3.28 per nm²", "note": "The clean boundary has 0.576 fΩ m² in r²SCAN. In r²SCAN and PBEsol and LAK this cell or the clean one lacks the second, refined self-consistent run, so their difference is less sure.", "r²SCAN": 47.0, "PBEsol": 45.0, "LAK": 49.0}, {"member": "Mg at the Σ7 (321)[-111] symmetric tilt boundary of Ir (fcc), 3.62 per nm²", "note": "The clean boundary has 0.755 fΩ m² in r²SCAN. From its start at the searched site the grains slid by 0.4 Å, and neighbours' distances changed by up to 0.2 Å. So the boundary has changed its form, and the added resistance includes that. In r²SCAN and PBEsol and LAK and PBEsol+SOC this cell or the clean one lacks the second, refined self-consistent run, so their difference is less sure.", "r²SCAN": 19.0, "PBEsol": 19.0, "LAK": 17.0, "PBEsol+SOC": 20.0}, {"member": "Mg at the Σ7 (321)[-111] symmetric tilt boundary of Mo (bcc), 2.69 per nm²", "note": "The clean boundary has 0.767 fΩ m² in r²SCAN. In r²SCAN and PBEsol and LAK this cell or the clean one lacks the second, refined self-consistent run, so their difference is less sure. In the transmission's longer slab r²SCAN leaves a force of 0.12 eV/Å on a relaxed atom.", "r²SCAN": 26.0, "PBEsol": 24.0, "LAK": 28.0}, {"member": "Mg at the Σ7 (321)[-111] symmetric tilt boundary of Rh (fcc), 3.7 per nm²", "note": "The clean boundary has 0.503 fΩ m² in r²SCAN. From its start at the searched site the grains slid by 0.4 Å, and neighbours' distances changed by up to 0.3 Å. So the boundary has changed its form, and the added resistance includes that. In r²SCAN and PBEsol and LAK this cell or the clean one lacks the second, refined self-consistent run, so their difference is less sure.", "r²SCAN": 30.0, "PBEsol": 30.0, "LAK": 32.0}, {"member": "Mg at the Σ9 (114)[1-10] symmetric tilt boundary of Ir (fcc), 3.19 per nm²", "note": "The clean boundary has 0.55 fΩ m² in r²SCAN. Few or none of the search's random starts led straight to this form, so a lower one may well exist. In r²SCAN and PBEsol and LAK and PBEsol+SOC this cell or the clean one lacks the second, refined self-consistent run, so their difference is less sure.", "r²SCAN": 57.0, "PBEsol": 55.0, "LAK": 59.0, "PBEsol+SOC": 53.0}, {"member": "Mg at the Σ9 (114)[1-10] symmetric tilt boundary of Mo (bcc), 2.37 per nm²", "note": "The clean boundary has 0.891 fΩ m² in r²SCAN. In r²SCAN and PBEsol and LAK this cell or the clean one lacks the second, refined self-consistent run, so their difference is less sure.", "r²SCAN": 3.0, "PBEsol": 3.0, "LAK": 3.0}, {"member": "Mg at the Σ9 (114)[1-10] symmetric tilt boundary of Rh (fcc), 3.26 per nm²", "note": "The clean boundary has 0.41 fΩ m² in r²SCAN. In r²SCAN and PBEsol and LAK this cell or the clean one lacks the second, refined self-consistent run, so their difference is less sure.", "r²SCAN": 48.0, "PBEsol": 47.0, "LAK": 48.0}, {"member": "Mg at the Σ9 (114)[1-10] symmetric tilt boundary of W (bcc), 2.35 per nm²", "note": "The clean boundary has 1.32 fΩ m² in r²SCAN. The methods differ by more than twofold on what the guest adds, so its size is unsettled. In r²SCAN and PBEsol and LAK and PBEsol+SOC this cell or the clean one lacks the second, refined self-consistent run, so their difference is less sure. In the transmission's longer slab r²SCAN leaves a force of 0.11 eV/Å on a relaxed atom.", "r²SCAN": 10.0, "PBEsol": 8.0, "LAK": 12.0, "PBEsol+SOC": 4.0}, {"member": "Mg at the Σ9 (221)[1-10] symmetric tilt boundary of Ir (fcc), 2.25 per nm²", "note": "The clean boundary has 0.634 fΩ m² in r²SCAN. In r²SCAN and PBEsol and LAK and PBEsol+SOC this cell or the clean one lacks the second, refined self-consistent run, so their difference is less sure.", "r²SCAN": 26.0, "PBEsol": 26.0, "LAK": 26.0, "PBEsol+SOC": 23.0}, {"member": "Mg at the Σ9 (221)[1-10] symmetric tilt boundary of Mo (bcc), 3.36 per nm²", "note": "The clean boundary has 0.894 fΩ m² in r²SCAN. In r²SCAN and PBEsol and LAK this cell or the clean one lacks the second, refined self-consistent run, so their difference is less sure. In the transmission's longer slab r²SCAN leaves a force of 0.11 eV/Å on a relaxed atom.", "r²SCAN": 24.0, "PBEsol": 24.0, "LAK": 26.0}, {"member": "Mg at the Σ9 (221)[1-10] symmetric tilt boundary of Rh (fcc), 2.31 per nm²", "note": "The clean boundary has 0.404 fΩ m² in r²SCAN. In r²SCAN and PBEsol and LAK this cell or the clean one lacks the second, refined self-consistent run, so their difference is less sure. In the transmission's longer slab r²SCAN leaves a force of 0.10 eV/Å on a relaxed atom.", "r²SCAN": 28.0, "PBEsol": 27.0, "LAK": 28.0}, {"member": "Mg in place of Al at the (101)[010] symmetric tilt boundary of CuAl2 (θ phase), 4.34 per nm²", "note": "The clean boundary has 0.669 fΩ m² in r²SCAN. In r²SCAN and PBEsol and LAK this cell or the clean one lacks the second, refined self-consistent run, so their difference is less sure.", "r²SCAN": 25.0, "PBEsol": 21.0, "LAK": 27.0}, {"member": "Mg in place of Al at the (112)[1-10] symmetric tilt boundary of CuAl2 (θ phase), 1.21 per nm²", "note": "The clean boundary has 0.588 fΩ m² in r²SCAN. Its disturbed atoms lie in separate layers, or spread over more than 9 Å, so it may include a fault beside the named boundary, and its values are those of the whole. Few or none of the search's random starts led straight to this form, so a lower one may well exist. In r²SCAN and PBEsol and LAK this cell or the clean one lacks the second, refined self-consistent run, so their difference is less sure.", "r²SCAN": 4.0, "PBEsol": 3.0, "LAK": 4.0}, {"member": "Mg in place of Al at the (211) twin boundary of CuAl2 (θ phase), 2.71 per nm²", "note": "The clean boundary has 0.914 fΩ m² in r²SCAN. Its disturbed atoms lie in separate layers, or spread over more than 9 Å, so it may include a fault beside the named boundary, and its values are those of the whole. In r²SCAN and PBEsol and LAK this cell or the clean one lacks the second, refined self-consistent run, so their difference is less sure.", "r²SCAN": 13.0, "PBEsol": 12.0, "LAK": 13.0}, {"member": "Mg in place of Al at the Σ11 (113)[1-10] symmetric tilt boundary of Al3Sc (L12), 1.81 per nm²", "note": "The clean boundary has 1.74 fΩ m² in r²SCAN. In r²SCAN and PBEsol and LAK this cell or the clean one lacks the second, refined self-consistent run, so their difference is less sure.", "r²SCAN": -5.0, "PBEsol": -4.0, "LAK": -5.0}, {"member": "Mg in place of Al at the Σ3 (111)[1-10] symmetric tilt boundary of NiAl (CsCl type), 3.52 per nm²", "note": "The clean boundary has 0.7 fΩ m² in r²SCAN. In r²SCAN and PBEsol and LAK this cell or the clean one lacks the second, refined self-consistent run, so their difference is less sure.", "r²SCAN": 38.0, "PBEsol": 35.0, "LAK": 41.0}, {"member": "Mg in place of Al at the Σ3 (111)[1-10] symmetric tilt boundary of RuAl (CsCl type), 3.24 per nm²", "note": "The clean boundary has 1.5 fΩ m² in r²SCAN. In r²SCAN and PBEsol and LAK this cell or the clean one lacks the second, refined self-consistent run, so their difference is less sure.", "r²SCAN": -15.0, "PBEsol": -15.0, "LAK": -15.0}, {"member": "Mg in place of Al at the Σ3 (112)[1-10] symmetric tilt boundary of NiAl (CsCl type), 2.49 per nm²", "note": "The clean boundary has 0.291 fΩ m² in r²SCAN. In r²SCAN and PBEsol and LAK this cell or the clean one lacks the second, refined self-consistent run, so their difference is less sure.", "r²SCAN": 9.0, "PBEsol": 9.0, "LAK": 9.0}, {"member": "Mg in place of Al at the Σ3 (112)[1-10] symmetric tilt boundary of RuAl (CsCl type), 2.29 per nm²", "note": "The clean boundary has 0.655 fΩ m² in r²SCAN. In r²SCAN and PBEsol and LAK this cell or the clean one lacks the second, refined self-consistent run, so their difference is less sure.", "r²SCAN": 7.0, "PBEsol": 7.0, "LAK": 7.0}, {"member": "Mg in place of Al at the Σ5 (210)[001] symmetric tilt boundary of Al3Sc (L12), 2.68 per nm²", "note": "The clean boundary has 1.54 fΩ m² in r²SCAN. In r²SCAN and PBEsol and LAK this cell or the clean one lacks the second, refined self-consistent run, so their difference is less sure.", "r²SCAN": 17.0, "PBEsol": 18.0, "LAK": 17.0}, {"member": "Mg in place of Al at the Σ5 (310)[001] symmetric tilt boundary of Al3Sc (L12), 1.89 per nm²", "note": "The clean boundary has 1.79 fΩ m² in r²SCAN. In r²SCAN and PBEsol and LAK this cell or the clean one lacks the second, refined self-consistent run, so their difference is less sure.", "r²SCAN": 0.0, "PBEsol": 0.0, "LAK": 0.0}, {"member": "Mg in place of Al at the Σ5 (310)[001] symmetric tilt boundary of CuAl2 (θ phase), 2.2 per nm²", "note": "The clean boundary has 0.502 fΩ m² in r²SCAN. Its disturbed atoms lie in separate layers, or spread over more than 9 Å, so it may include a fault beside the named boundary, and its values are those of the whole. In r²SCAN and PBEsol and LAK this cell or the clean one lacks the second, refined self-consistent run, so their difference is less sure.", "r²SCAN": 18.0, "PBEsol": 24.0, "LAK": 18.0}, {"member": "Mg in place of Al at the Σ5 (310)[001] symmetric tilt boundary of NiAl (CsCl type), 3.86 per nm²", "note": "The clean boundary has 0.575 fΩ m² in r²SCAN. In r²SCAN and PBEsol and LAK this cell or the clean one lacks the second, refined self-consistent run, so their difference is less sure.", "r²SCAN": 4.0, "PBEsol": 4.0, "LAK": 5.0}, {"member": "Mg in place of Al at the Σ5 (310)[001] symmetric tilt boundary of RuAl (CsCl type), 3.55 per nm²", "note": "The clean boundary has 2.39 fΩ m² in r²SCAN. In r²SCAN and PBEsol and LAK this cell or the clean one lacks the second, refined self-consistent run, so their difference is less sure. In the transmission's longer slab r²SCAN leaves a force of 0.12 eV/Å on a relaxed atom.", "r²SCAN": 3.0, "PBEsol": 3.0, "LAK": 4.0}, {"member": "Mg in place of Co at the Σ11 (113)[1-10] symmetric tilt boundary of CoSi2 (fluorite), 2.13 per nm²", "note": "The clean boundary has 1.99 fΩ m² in r²SCAN. In r²SCAN and PBEsol and LAK this cell or the clean one lacks the second, refined self-consistent run, so their difference is less sure.", "r²SCAN": -15.0, "PBEsol": -14.0, "LAK": -15.0}, {"member": "Mg in place of Cu at the (101)[010] symmetric tilt boundary of CuAl2 (θ phase), 4.34 per nm²", "note": "The clean boundary has 0.669 fΩ m² in r²SCAN. From its start at the searched site the grains slid by 1.7 Å, and neighbours' distances changed by up to 1.4 Å. So the boundary has changed its form, and the added resistance includes that. In r²SCAN and PBEsol and LAK this cell or the clean one lacks the second, refined self-consistent run, so their difference is less sure.", "r²SCAN": 22.0, "PBEsol": 15.0, "LAK": 26.0}, {"member": "Mg in place of Cu at the (112)[1-10] symmetric tilt boundary of CuAl2 (θ phase), 1.21 per nm²", "note": "The clean boundary has 0.588 fΩ m² in r²SCAN. Its disturbed atoms lie in separate layers, or spread over more than 9 Å, so it may include a fault beside the named boundary, and its values are those of the whole. Few or none of the search's random starts led straight to this form, so a lower one may well exist. In r²SCAN and PBEsol and LAK this cell or the clean one lacks the second, refined self-consistent run, so their difference is less sure.", "r²SCAN": 1.0, "PBEsol": 1.0, "LAK": 1.0}, {"member": "Mg in place of Cu at the (211) twin boundary of CuAl2 (θ phase), 2.71 per nm²", "note": "The clean boundary has 0.914 fΩ m² in r²SCAN. Its disturbed atoms lie in separate layers, or spread over more than 9 Å, so it may include a fault beside the named boundary, and its values are those of the whole. The dilute search set a lower form aside, since the host changed in it or the guest left. In r²SCAN and PBEsol and LAK this cell or the clean one lacks the second, refined self-consistent run, so their difference is less sure.", "r²SCAN": 7.0, "PBEsol": 7.0, "LAK": 7.0}, {"member": "Mg in place of Cu at the Σ5 (310)[001] symmetric tilt boundary of CuAl2 (θ phase), 2.2 per nm²", "note": "The clean boundary has 0.502 fΩ m² in r²SCAN. Its disturbed atoms lie in separate layers, or spread over more than 9 Å, so it may include a fault beside the named boundary, and its values are those of the whole. In r²SCAN and PBEsol and LAK this cell or the clean one lacks the second, refined self-consistent run, so their difference is less sure.", "r²SCAN": 17.0, "PBEsol": 19.0, "LAK": 17.0}, {"member": "Mg in place of Mo at the (112)[1-10] symmetric tilt boundary of MoSi2 (C11b), 2.44 per nm²", "note": "The clean boundary has 14.8 fΩ m² in r²SCAN. In r²SCAN and PBEsol and LAK this cell or the clean one lacks the second, refined self-consistent run, so their difference is less sure. That matters more in this crystal. In the transmission's longer slab r²SCAN leaves a force of 0.11 eV/Å on a relaxed atom. In r²SCAN, PBEsol and LAK: a crystal has few channels. ", "r²SCAN": -21.0, "PBEsol": -17.0, "LAK": -24.0}, {"member": "Mg in place of Ni at the (011) twin boundary of NiSi (MnP type), 3.01 per nm²", "note": "The clean boundary has 1.84 fΩ m² in r²SCAN. From its start at the searched site the grains slid by 0.2 Å, and neighbours' distances changed by up to 0.7 Å. So the boundary has changed its form, and the added resistance includes that. In r²SCAN and PBEsol and LAK this cell or the clean one lacks the second, refined self-consistent run, so their difference is less sure.", "r²SCAN": 11.0, "PBEsol": 10.0, "LAK": 12.0}, {"member": "Mg in place of Ni at the (110) twin boundary of NiSi (MnP type), 2.94 per nm²", "note": "The clean boundary has 1.17 fΩ m² in r²SCAN. From its start at the searched site the grains slid by 0.4 Å, and neighbours' distances changed by up to 0.4 Å. So the boundary has changed its form, and the added resistance includes that. In r²SCAN and PBEsol and LAK this cell or the clean one lacks the second, refined self-consistent run, so their difference is less sure.", "r²SCAN": 6.0, "PBEsol": 4.0, "LAK": 6.0}, {"member": "Mg in place of Ni at the Σ3 (111)[1-10] symmetric tilt boundary of NiAl (CsCl type), 3.52 per nm²", "note": "The clean boundary has 0.7 fΩ m² in r²SCAN. From its start at the searched site the grains slid by 0.2 Å, and neighbours' distances changed by up to 0.7 Å. So the boundary has changed its form, and the added resistance includes that. In r²SCAN and PBEsol and LAK this cell or the clean one lacks the second, refined self-consistent run, so their difference is less sure.", "r²SCAN": 28.0, "PBEsol": 29.0, "LAK": 29.0}, {"member": "Mg in place of Ni at the Σ3 (112)[1-10] symmetric tilt boundary of NiAl (CsCl type), 2.49 per nm²", "note": "The clean boundary has 0.291 fΩ m² in r²SCAN. In r²SCAN and PBEsol and LAK this cell or the clean one lacks the second, refined self-consistent run, so their difference is less sure.", "r²SCAN": 23.0, "PBEsol": 22.0, "LAK": 23.0}, {"member": "Mg in place of Ni at the Σ5 (310)[001] symmetric tilt boundary of NiAl (CsCl type), 3.86 per nm²", "note": "The clean boundary has 0.575 fΩ m² in r²SCAN. From its start at the searched site the grains slid by 0.7 Å, and neighbours' distances changed by up to 0.4 Å. So the boundary has changed its form, and the added resistance includes that. In r²SCAN and PBEsol and LAK this cell or the clean one lacks the second, refined self-consistent run, so their difference is less sure.", "r²SCAN": 60.0, "PBEsol": 57.0, "LAK": 61.0}, {"member": "Mg in place of Ni at the Σ9 (221)[1-10] symmetric tilt boundary of NiAl (CsCl type), 4.06 per nm²", "note": "The clean boundary has 1.11 fΩ m² in r²SCAN. Few or none of the search's random starts led straight to this form, so a lower one may well exist. In r²SCAN and PBEsol and LAK this cell or the clean one lacks the second, refined self-consistent run, so their difference is less sure.", "r²SCAN": -3.0, "PBEsol": -3.0, "LAK": -5.0}, {"member": "Mg in place of Ru at the Σ3 (111)[1-10] symmetric tilt boundary of RuAl (CsCl type), 3.24 per nm²", "note": "The clean boundary has 1.5 fΩ m² in r²SCAN. In r²SCAN and PBEsol and LAK this cell or the clean one lacks the second, refined self-consistent run, so their difference is less sure.", "r²SCAN": 39.0, "PBEsol": 34.0, "LAK": 44.0}, {"member": "Mg in place of Ru at the Σ3 (112)[1-10] symmetric tilt boundary of RuAl (CsCl type), 2.29 per nm²", "note": "The clean boundary has 0.655 fΩ m² in r²SCAN. From its start at the searched site the grains slid by 0.4 Å, and neighbours' distances changed by up to 0.2 Å. So the boundary has changed its form, and the added resistance includes that. In r²SCAN and PBEsol and LAK this cell or the clean one lacks the second, refined self-consistent run, so their difference is less sure.", "r²SCAN": 80.0, "PBEsol": 84.0, "LAK": 76.0}, {"member": "Mg in place of Ru at the Σ5 (310)[001] symmetric tilt boundary of RuAl (CsCl type), 3.55 per nm²", "note": "The clean boundary has 2.39 fΩ m² in r²SCAN. In r²SCAN and PBEsol and LAK this cell or the clean one lacks the second, refined self-consistent run, so their difference is less sure. In the transmission's longer slab r²SCAN leaves a force of 0.11 eV/Å on a relaxed atom.", "r²SCAN": -10.0, "PBEsol": -9.0, "LAK": -10.0}, {"member": "Mg in place of Sc at the Σ11 (113)[1-10] symmetric tilt boundary of Al3Sc (L12), 1.81 per nm²", "note": "The clean boundary has 1.74 fΩ m² in r²SCAN. In r²SCAN and PBEsol and LAK this cell or the clean one lacks the second, refined self-consistent run, so their difference is less sure.", "r²SCAN": -9.0, "PBEsol": -8.0, "LAK": -10.0}, {"member": "Mg in place of Sc at the Σ5 (210)[001] symmetric tilt boundary of Al3Sc (L12), 2.68 per nm²", "note": "The clean boundary has 1.54 fΩ m² in r²SCAN. In r²SCAN and PBEsol and LAK this cell or the clean one lacks the second, refined self-consistent run, so their difference is less sure.", "r²SCAN": 44.0, "PBEsol": 43.0, "LAK": 44.0}, {"member": "Mg in place of Sc at the Σ5 (310)[001] symmetric tilt boundary of Al3Sc (L12), 1.89 per nm²", "note": "The clean boundary has 1.79 fΩ m² in r²SCAN. In r²SCAN and PBEsol and LAK this cell or the clean one lacks the second, refined self-consistent run, so their difference is less sure.", "r²SCAN": -3.0, "PBEsol": -5.0, "LAK": -2.0}, {"member": "Mg in place of Si at the (011) twin boundary of NiSi (MnP type), 3.01 per nm²", "note": "The clean boundary has 1.84 fΩ m² in r²SCAN. In r²SCAN the guest hardly binds to this boundary, if at all, so it wouldn't gather there. Its site lies 1.1 Å from the plane. In r²SCAN and PBEsol and LAK this cell or the clean one lacks the second, refined self-consistent run, so their difference is less sure.", "r²SCAN": 30.0, "PBEsol": 31.0, "LAK": 29.0}, {"member": "Mg in place of Si at the (011) twin boundary of TiSi2 (C54), 3.53 per nm²", "note": "The clean boundary has 0.827 fΩ m² in r²SCAN. In r²SCAN the guest hardly binds to this boundary, if at all, so it wouldn't gather there. Its site lies 2.0 Å from the plane. In r²SCAN and PBEsol and LAK this cell or the clean one lacks the second, refined self-consistent run, so their difference is less sure.", "r²SCAN": 97.0, "PBEsol": 105.0, "LAK": 97.0}, {"member": "Mg in place of Si at the (110) twin boundary of NiSi (MnP type), 2.94 per nm²", "note": "The clean boundary has 1.17 fΩ m² in r²SCAN. In r²SCAN and PBEsol and LAK this cell or the clean one lacks the second, refined self-consistent run, so their difference is less sure.", "r²SCAN": 40.0, "PBEsol": 36.0, "LAK": 43.0}, {"member": "Mg in place of Si at the (112)[1-10] symmetric tilt boundary of MoSi2 (C11b), 1.22 per nm²", "note": "The clean boundary has 14.8 fΩ m² in r²SCAN. The methods differ by more than twofold on what the guest adds, so its size is unsettled. In r²SCAN and PBEsol and LAK this cell or the clean one lacks the second, refined self-consistent run, so their difference is less sure. That matters more in this crystal. In the transmission's longer slab r²SCAN leaves a force of 0.11 eV/Å on a relaxed atom. In r²SCAN, PBEsol and LAK: a crystal has few channels. ", "r²SCAN": 17.0, "PBEsol": 3.0, "LAK": 32.0}, {"member": "Mg in place of Si at the (113) twin boundary of TiSi2 (C54), 2.79 per nm²", "note": "The clean boundary has 1.67 fΩ m² in r²SCAN. In r²SCAN and PBEsol and LAK this cell or the clean one lacks the second, refined self-consistent run, so their difference is less sure.", "r²SCAN": 15.0, "PBEsol": 14.0, "LAK": 14.0}, {"member": "Mg in place of Si at the (131) twin boundary of TiSi2 (C54), 2.74 per nm²", "note": "The clean boundary has 1.94 fΩ m² in r²SCAN. In r²SCAN and PBEsol and LAK this cell or the clean one lacks the second, refined self-consistent run, so their difference is less sure.", "r²SCAN": -8.0, "PBEsol": -7.0, "LAK": -7.0}, {"member": "Mg in place of Si at the Σ11 (113)[1-10] symmetric tilt boundary of CoSi2 (fluorite), 2.13 per nm²", "note": "The clean boundary has 1.99 fΩ m² in r²SCAN. In r²SCAN and PBEsol and LAK this cell or the clean one lacks the second, refined self-consistent run, so their difference is less sure.", "r²SCAN": -27.0, "PBEsol": -24.0, "LAK": -28.0}, {"member": "Mg in place of Ti at the (011) twin boundary of TiSi2 (C54), 3.53 per nm²", "note": "The clean boundary has 0.827 fΩ m² in r²SCAN. In r²SCAN and PBEsol and LAK this cell or the clean one lacks the second, refined self-consistent run, so their difference is less sure.", "r²SCAN": 174.0, "PBEsol": 197.0, "LAK": 171.0}, {"member": "Mg in place of Ti at the (113) twin boundary of TiSi2 (C54), 2.79 per nm²", "note": "The clean boundary has 1.67 fΩ m² in r²SCAN. From its start at the searched site the grains slid by 0.1 Å, and neighbours' distances changed by up to 0.8 Å. So the boundary has changed its form, and the added resistance includes that. In r²SCAN and PBEsol and LAK this cell or the clean one lacks the second, refined self-consistent run, so their difference is less sure.", "r²SCAN": 34.0, "PBEsol": 34.0, "LAK": 33.0}, {"member": "Mg in place of Ti at the (131) twin boundary of TiSi2 (C54), 2.74 per nm²", "note": "The clean boundary has 1.94 fΩ m² in r²SCAN. In r²SCAN and PBEsol and LAK this cell or the clean one lacks the second, refined self-consistent run, so their difference is less sure.", "r²SCAN": 9.0, "PBEsol": 11.0, "LAK": 7.0}], "agreement": {"margin": 3.0, "all methods": {"on_each_member's_sign": {"agree": 96, "disagree": 1, "too_close_to_tell": 18}, "on_each_pair's_order": {"agree": 5625, "disagree": 109, "too_close_to_tell": 821}}, "PBEsol against r²SCAN": {"on_each_member's_sign": {"agree": 97, "disagree": 0, "too_close_to_tell": 18}, "on_each_pair's_order": {"agree": 5825, "disagree": 17, "too_close_to_tell": 713}, "mean_difference": -0.565, "mean_absolute_difference_as_percent_of_the_mean_size": 6.7, "mean_absolute_difference_in_changes_between_members_as_percent_of_their_mean_size": 8.5}, "LAK against r²SCAN": {"on_each_member's_sign": {"agree": 99, "disagree": 0, "too_close_to_tell": 16}, "on_each_pair's_order": {"agree": 5816, "disagree": 39, "too_close_to_tell": 700}, "mean_difference": 1.0, "mean_absolute_difference_as_percent_of_the_mean_size": 7.1, "mean_absolute_difference_in_changes_between_members_as_percent_of_their_mean_size": 9.4}, "PBEsol+SOC against r²SCAN": {"on_each_member's_sign": {"agree": 13, "disagree": 0, "too_close_to_tell": 1}, "on_each_pair's_order": {"agree": 81, "disagree": 1, "too_close_to_tell": 9}, "mean_difference": -9.21, "mean_absolute_difference_as_percent_of_the_mean_size": 22.8, "mean_absolute_difference_in_changes_between_members_as_percent_of_their_mean_size": 29.6}}}]}